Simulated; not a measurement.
{"material": "Sn in W at 550 K", "family": "solutes at the grain boundaries of liners, plugs and other chip metals", "design": {"metal": "W", "solute": "Sn", "kelvin": 550}, "subject": "A solute's segregation to high-angle grain boundaries of a metal", "method": "The DFT code: r²SCAN with PAW at 420 eV and Gaussian smearing of 0.2 eV, extrapolated to none, with spin where the host is Co, and a starting spin on solutes that may keep one. One solute lies in a crystal of 96 to 128 atoms, or at one of three high-angle boundaries in a periodic bicrystal of 80 to 112. The learned potential PET-OMat (or PET-MAD, for Ti, and for O and F in Co, Mo and W) picks up to four sites at each, and DFT relaxes them. The boundaries' widths, the harmonic vibrations and the thermal expansion come from such a potential. White and Coghlan's isotherm combines the sites. Each energy is corrected, from DFT's stress, for the strain that the cell would release if the grain could swell or the boundary widen. The boundary's stiffness is the potential's.", "check_against_measurements": {"summary": "No usable free energy of one solute was found measured in any of these metals, so the checks are on others. On fourteen pairs in Cu, Ni, Al, Pt and Nb, the change between two solutes was 0.28 eV off, against 0.46 for predicting no change, and on ten in Fe it was 0.55 against 0.35, mostly since P and S were 1.1 and 0.7 eV too strong, with nearly every large change in the right direction. The measured values were about 0.6 of ours, so the error grows with the strength. Four pairs in hcp metals were checked, which is too few for a verdict. Ca and Y in Mg (−0.37 and −0.25 eV) were near the −0.32 and −0.27 that we derived from single boundaries' profiles (Mouhib 2024, whose own value from the peak is about −0.16, and Robson 2016). Co and Cr in Zr were too strong by 1.2 and 0.5 eV, against tracer diffusion's −0.07 and 0 (Corvalán Moya 2007), and the cause is unchecked. In an as-grown Ru film, which needn't be at equilibrium, one impurity that segregates in our calculation wasn't enriched at the boundaries (Wang and co-workers). Nothing checks the deepest site or the added volume, and the clean boundaries' energies, which the reports print, failed a check against hot metals, by threefold in W and Mo.", "properties": {"free energy of segregation to the boundaries": {"bar": "unchecked", "least_change_taken_as_resolved": "0.7 eV"}}, "failed": {"a clean boundary's energy": "an error in a change of 0.60 in the logarithm, against a bar of 0.30 and 0.50 for predicting no change"}}, "limits": "Three ordered boundaries stand for a polycrystal's. The sites fill independently, so solutes neither attract nor repel one another, beyond their own images 5 to 10 Å away. Whether the solute would dissolve or precipitate isn't tested. A site is set aside if the boundary rebuilds around it and stays so without the solute. In the small cell one grain can slide about 1 Å towards a solute. Such sites are kept, and their number is rough. A solute with no preference comes out near −0.05 eV, since the sites that are counted can make several monolayers. The boundaries in Ti, hcp Co and Au include twins or other boundaries of low energy, since some that are more general rebuild in the potential. r²SCAN in the DFT code gives hcp Co a fault of −75 mJ/m², against a measured 27 (Korner 1983), and magnetises Pd, which is held nonmagnetic here. The causes are unchecked. A solute with spin starts from one state in each cell, and no lower one is sought. In test cells of non-magnetic metals, of which only Cu's had a grain boundary, other starts lowered none by more than 0.13 eV, except Co in Au (0.7 eV). At the twist boundaries of Ti and hcp Co, the k-mesh lacks some of the cell's symmetry along its long axis, which the DFT code may warn of. The effect wasn't measured.", "values": [{"property": "volume that one dissolved atom adds", "value": 3.566, "unit": "Å³"}, {"property": "free energy of segregation to the boundaries", "value": -1.556, "unit": "eV"}, {"property": "segregation energy at the deepest site that was calculated", "value": -1.823, "unit": "eV"}], "free_energy_of_segregation_eV_by_kelvin": {"400": -1.597, "500": -1.57, "600": -1.541, "700": -1.509, "800": -1.477, "900": -1.446}, "report": "W is bcc here, with a = 3.169 Å and a bulk modulus of 320 GPa.\nIn the grain, Sn (in place of one W, 14 neighbours at 2.81–3.16 Å and the next at 4.49) changes the volume by +3.57 Å³, or +22% of one W atom's. The learned potential PET-OMat relaxed that cell, and r²SCAN relaxed it further.\nThe energy to move one Sn from the grain to each site, without vibrations, so that a negative one attracts it. The learned potential PET-OMat picked and first relaxed these sites, and r²SCAN in the DFT code relaxed them further wherever its forces asked for that. A site's number names a place in that clean boundary, and is the same for every solute in this metal. Its count can take in other sites that are nearly alike.\n  Σ3(111) tilt, clean 2.58 J/m² at 0 K:\n    -1.61 eV, counted as 5.7 sites/nm² (in place of one W, 0.0 Å from site 3, 14 neighbours at 2.93–3.29 Å and the next at 4.48)\n    -1.05 eV, counted as 11.5 sites/nm² (in place of one W, 0.3 Å from site 2, 13 neighbours at 2.74–3.36 Å and the next at 3.74)\n    -0.60 eV, counted as 11.5 sites/nm² (in place of one W, 0.0 Å from site 1, with like sites only 2.49 Å apart, 11 neighbours at 2.55–3.03 Å and the next at 4.21)\n  Σ5(310) tilt, clean 2.38 J/m² at 0 K:\n    -1.03 eV, counted as 6.3 sites/nm² (in place of one W, 0.2 Å from site 2, 14 neighbours at 2.72–3.43 Å and the next at 4.16)\n    -0.92 eV, counted as 12.6 sites/nm² (in place of one W, 0.0 Å from site 1, with like sites only 2.57 Å apart, 13 neighbours at 2.63–3.52 Å and the next at 4.03)\n    -0.45 eV, counted as 12.6 sites/nm² (in place of one W, 0.1 Å from site 3, 13 neighbours at 2.75–3.22 Å and the next at 4.03)\n  Σ5(210) tilt, clean 2.93 J/m² at 0 K:\n    -1.82 eV, counted as 4.5 sites/nm² (in place of one W, 0.1 Å from site 1, 12 neighbours at 2.65–3.31 Å and the next at 3.98)\n    -1.82 eV, counted as 4.5 sites/nm² (in place of one W, 0.0 Å from site 4, 12 neighbours at 2.64–3.34 Å and the next at 3.98)\n    -1.49 eV, counted as 4.5 sites/nm² (in place of one W, 0.3 Å from site 10, with like sites only 2.83 Å apart, 14 neighbours at 2.77–3.44 Å and the next at 4.27)\n    Sites set aside, since the metal stayed rebuilt in the potential once the solute was gone: 1.\nTo the three boundaries together, at 550 K and a quarter of a monolayer, the free energy of segregation is -1.56 eV. It would be -1.60 without the vibrations and thermal expansion, which are the learned potential's, on the structures that it relaxed.", "cells": [{"cell": "clean grain", "k_mesh": [6, 6, 6], "energy_eV": -1330853.9643856292, "stress_GPa": [[0.0317, 0.0, -0.0], [0.0, 0.0317, 0.0], [-0.0, 0.0, 0.0317]], "total_site_moment_bohr_magnetons": 0.0, "start_made_by": "the ideal lattice", "start_angstrom": {"symbols": ["W", "W", "W", "W", "W", "W", "W", "W", "W", "W", "W", "W", "W", "W", "W", "W", "W", "W", "W", "W", "W", "W", "W", "W", "W", "W", "W", "W", "W", "W", "W", "W", "W", "W", "W", "W", "W", "W", "W", "W", "W", "W", "W", "W", "W", "W", "W", "W", "W", "W", "W", "W", "W", "W", "W", "W", "W", "W", "W", "W", "W", "W", "W", "W", "W", "W", "W", "W", "W", "W", "W", "W", "W", "W", "W", "W", "W", "W", "W", "W", "W", "W", "W", "W", "W", "W", "W", "W", "W", "W", "W", "W", "W", "W", "W", "W", "W", "W", "W", "W", "W", "W", "W", "W", "W", "W", "W", "W", "W", "W", "W", "W", "W", "W", "W", "W", "W", "W", "W", "W", "W", "W", "W", "W", "W", "W", "W", "W"], "cell": [[12.6752, 0.0, 0.0], [0.0, 12.6752, 0.0], [0.0, 0.0, 12.6752]], "positions": [[0.0, 0.0, 0.0], [1.5844, 1.5844, 1.5844], [0.0, 0.0, 3.1688], [1.5844, 1.5844, 4.7532], [0.0, 0.0, 6.3376], [1.5844, 1.5844, 7.922], [0.0, 0.0, 9.5064], [1.5844, 1.5844, 11.0908], [0.0, 3.1688, 0.0], [1.5844, 4.7532, 1.5844], [0.0, 3.1688, 3.1688], [1.5844, 4.7532, 4.7532], [0.0, 3.1688, 6.3376], [1.5844, 4.7532, 7.922], [0.0, 3.1688, 9.5064], [1.5844, 4.7532, 11.0908], [0.0, 6.3376, 0.0], [1.5844, 7.922, 1.5844], [0.0, 6.3376, 3.1688], [1.5844, 7.922, 4.7532], [0.0, 6.3376, 6.3376], [1.5844, 7.922, 7.922], [0.0, 6.3376, 9.5064], [1.5844, 7.922, 11.0908], [0.0, 9.5064, 0.0], [1.5844, 11.0908, 1.5844], [0.0, 9.5064, 3.1688], [1.5844, 11.0908, 4.7532], [0.0, 9.5064, 6.3376], [1.5844, 11.0908, 7.922], [0.0, 9.5064, 9.5064], [1.5844, 11.0908, 11.0908], [3.1688, 0.0, 0.0], [4.7532, 1.5844, 1.5844], [3.1688, 0.0, 3.1688], [4.7532, 1.5844, 4.7532], [3.1688, 0.0, 6.3376], [4.7532, 1.5844, 7.922], [3.1688, 0.0, 9.5064], [4.7532, 1.5844, 11.0908], [3.1688, 3.1688, 0.0], [4.7532, 4.7532, 1.5844], [3.1688, 3.1688, 3.1688], [4.7532, 4.7532, 4.7532], [3.1688, 3.1688, 6.3376], [4.7532, 4.7532, 7.922], [3.1688, 3.1688, 9.5064], [4.7532, 4.7532, 11.0908], [3.1688, 6.3376, 0.0], [4.7532, 7.922, 1.5844], [3.1688, 6.3376, 3.1688], [4.7532, 7.922, 4.7532], [3.1688, 6.3376, 6.3376], [4.7532, 7.922, 7.922], [3.1688, 6.3376, 9.5064], [4.7532, 7.922, 11.0908], [3.1688, 9.5064, 0.0], [4.7532, 11.0908, 1.5844], [3.1688, 9.5064, 3.1688], [4.7532, 11.0908, 4.7532], [3.1688, 9.5064, 6.3376], [4.7532, 11.0908, 7.922], [3.1688, 9.5064, 9.5064], [4.7532, 11.0908, 11.0908], [6.3376, 0.0, 0.0], [7.922, 1.5844, 1.5844], [6.3376, 0.0, 3.1688], [7.922, 1.5844, 4.7532], [6.3376, 0.0, 6.3376], [7.922, 1.5844, 7.922], [6.3376, 0.0, 9.5064], [7.922, 1.5844, 11.0908], [6.3376, 3.1688, 0.0], [7.922, 4.7532, 1.5844], [6.3376, 3.1688, 3.1688], [7.922, 4.7532, 4.7532], [6.3376, 3.1688, 6.3376], [7.922, 4.7532, 7.922], [6.3376, 3.1688, 9.5064], [7.922, 4.7532, 11.0908], [6.3376, 6.3376, 0.0], [7.922, 7.922, 1.5844], [6.3376, 6.3376, 3.1688], [7.922, 7.922, 4.7532], [6.3376, 6.3376, 6.3376], [7.922, 7.922, 7.922], [6.3376, 6.3376, 9.5064], [7.922, 7.922, 11.0908], [6.3376, 9.5064, 0.0], [7.922, 11.0908, 1.5844], [6.3376, 9.5064, 3.1688], [7.922, 11.0908, 4.7532], [6.3376, 9.5064, 6.3376], [7.922, 11.0908, 7.922], [6.3376, 9.5064, 9.5064], [7.922, 11.0908, 11.0908], [9.5064, 0.0, 0.0], [11.0908, 1.5844, 1.5844], [9.5064, 0.0, 3.1688], [11.0908, 1.5844, 4.7532], [9.5064, 0.0, 6.3376], [11.0908, 1.5844, 7.922], [9.5064, 0.0, 9.5064], [11.0908, 1.5844, 11.0908], [9.5064, 3.1688, 0.0], [11.0908, 4.7532, 1.5844], [9.5064, 3.1688, 3.1688], [11.0908, 4.7532, 4.7532], [9.5064, 3.1688, 6.3376], [11.0908, 4.7532, 7.922], [9.5064, 3.1688, 9.5064], [11.0908, 4.7532, 11.0908], [9.5064, 6.3376, 0.0], [11.0908, 7.922, 1.5844], [9.5064, 6.3376, 3.1688], [11.0908, 7.922, 4.7532], [9.5064, 6.3376, 6.3376], [11.0908, 7.922, 7.922], [9.5064, 6.3376, 9.5064], [11.0908, 7.922, 11.0908], [9.5064, 9.5064, 0.0], [11.0908, 11.0908, 1.5844], [9.5064, 9.5064, 3.1688], [11.0908, 11.0908, 4.7532], [9.5064, 9.5064, 6.3376], [11.0908, 11.0908, 7.922], [9.5064, 9.5064, 9.5064], [11.0908, 11.0908, 11.0908]]}, "relaxed_by_dft_angstrom": {"symbols": ["W", "W", "W", "W", "W", "W", "W", "W", "W", "W", "W", "W", "W", "W", "W", "W", "W", "W", "W", "W", "W", "W", "W", "W", "W", "W", "W", "W", "W", "W", "W", "W", "W", "W", "W", "W", "W", "W", "W", "W", "W", "W", "W", "W", "W", "W", "W", "W", "W", "W", "W", "W", "W", "W", "W", "W", "W", "W", "W", "W", "W", "W", "W", "W", "W", "W", "W", "W", "W", "W", "W", "W", "W", "W", "W", "W", "W", "W", "W", "W", "W", "W", "W", "W", "W", "W", "W", "W", "W", "W", "W", "W", "W", "W", "W", "W", "W", "W", "W", "W", "W", "W", "W", "W", "W", "W", "W", "W", "W", "W", "W", "W", "W", "W", "W", "W", "W", "W", "W", "W", "W", "W", "W", "W", "W", "W", "W", "W"], "cell": [[12.6752, 0.0, 0.0], [0.0, 12.6752, 0.0], [0.0, 0.0, 12.6752]], "positions": [[-0.0, -0.0, -0.0], [1.5844, 1.5844, 1.5844], [-0.0, -0.0, 3.1688], [1.5844, 1.5844, 4.7532], [-0.0, -0.0, 6.3376], [1.5844, 1.5844, 7.922], [-0.0, -0.0, 9.5064], [1.5844, 1.5844, 11.0908], [-0.0, 3.1688, -0.0], [1.5844, 4.7532, 1.5844], [-0.0, 3.1688, 3.1688], [1.5844, 4.7532, 4.7532], [-0.0, 3.1688, 6.3376], [1.5844, 4.7532, 7.922], [-0.0, 3.1688, 9.5064], [1.5844, 4.7532, 11.0908], [-0.0, 6.3376, -0.0], [1.5844, 7.922, 1.5844], [-0.0, 6.3376, 3.1688], [1.5844, 7.922, 4.7532], [-0.0, 6.3376, 6.3376], [1.5844, 7.922, 7.922], [-0.0, 6.3376, 9.5064], [1.5844, 7.922, 11.0908], [-0.0, 9.5064, -0.0], [1.5844, 11.0908, 1.5844], [-0.0, 9.5064, 3.1688], [1.5844, 11.0908, 4.7532], [-0.0, 9.5064, 6.3376], [1.5844, 11.0908, 7.922], [-0.0, 9.5064, 9.5064], [1.5844, 11.0908, 11.0908], [3.1688, -0.0, -0.0], [4.7532, 1.5844, 1.5844], [3.1688, -0.0, 3.1688], [4.7532, 1.5844, 4.7532], [3.1688, -0.0, 6.3376], [4.7532, 1.5844, 7.922], [3.1688, -0.0, 9.5064], [4.7532, 1.5844, 11.0908], [3.1688, 3.1688, -0.0], [4.7532, 4.7532, 1.5844], [3.1688, 3.1688, 3.1688], [4.7532, 4.7532, 4.7532], [3.1688, 3.1688, 6.3376], [4.7532, 4.7532, 7.922], [3.1688, 3.1688, 9.5064], [4.7532, 4.7532, 11.0908], [3.1688, 6.3376, -0.0], [4.7532, 7.922, 1.5844], [3.1688, 6.3376, 3.1688], [4.7532, 7.922, 4.7532], [3.1688, 6.3376, 6.3376], [4.7532, 7.922, 7.922], [3.1688, 6.3376, 9.5064], [4.7532, 7.922, 11.0908], [3.1688, 9.5064, -0.0], [4.7532, 11.0908, 1.5844], [3.1688, 9.5064, 3.1688], [4.7532, 11.0908, 4.7532], [3.1688, 9.5064, 6.3376], [4.7532, 11.0908, 7.922], [3.1688, 9.5064, 9.5064], [4.7532, 11.0908, 11.0908], [6.3376, -0.0, -0.0], [7.922, 1.5844, 1.5844], [6.3376, -0.0, 3.1688], [7.922, 1.5844, 4.7532], [6.3376, -0.0, 6.3376], [7.922, 1.5844, 7.922], [6.3376, -0.0, 9.5064], [7.922, 1.5844, 11.0908], [6.3376, 3.1688, -0.0], [7.922, 4.7532, 1.5844], [6.3376, 3.1688, 3.1688], [7.922, 4.7532, 4.7532], [6.3376, 3.1688, 6.3376], [7.922, 4.7532, 7.922], [6.3376, 3.1688, 9.5064], [7.922, 4.7532, 11.0908], [6.3376, 6.3376, -0.0], [7.922, 7.922, 1.5844], [6.3376, 6.3376, 3.1688], [7.922, 7.922, 4.7532], [6.3376, 6.3376, 6.3376], [7.922, 7.922, 7.922], [6.3376, 6.3376, 9.5064], [7.922, 7.922, 11.0908], [6.3376, 9.5064, -0.0], [7.922, 11.0908, 1.5844], [6.3376, 9.5064, 3.1688], [7.922, 11.0908, 4.7532], [6.3376, 9.5064, 6.3376], [7.922, 11.0908, 7.922], [6.3376, 9.5064, 9.5064], [7.922, 11.0908, 11.0908], [9.5064, -0.0, -0.0], [11.0908, 1.5844, 1.5844], [9.5064, -0.0, 3.1688], [11.0908, 1.5844, 4.7532], [9.5064, -0.0, 6.3376], [11.0908, 1.5844, 7.922], [9.5064, -0.0, 9.5064], [11.0908, 1.5844, 11.0908], [9.5064, 3.1688, -0.0], [11.0908, 4.7532, 1.5844], [9.5064, 3.1688, 3.1688], [11.0908, 4.7532, 4.7532], [9.5064, 3.1688, 6.3376], [11.0908, 4.7532, 7.922], [9.5064, 3.1688, 9.5064], [11.0908, 4.7532, 11.0908], [9.5064, 6.3376, -0.0], [11.0908, 7.922, 1.5844], [9.5064, 6.3376, 3.1688], [11.0908, 7.922, 4.7532], [9.5064, 6.3376, 6.3376], [11.0908, 7.922, 7.922], [9.5064, 6.3376, 9.5064], [11.0908, 7.922, 11.0908], [9.5064, 9.5064, -0.0], [11.0908, 11.0908, 1.5844], [9.5064, 9.5064, 3.1688], [11.0908, 11.0908, 4.7532], [9.5064, 9.5064, 6.3376], [11.0908, 11.0908, 7.922], [9.5064, 9.5064, 9.5064], [11.0908, 11.0908, 11.0908]]}}, {"cell": "grain with one Sn", "site": "in place of one W, 14 neighbours at 2.81–3.16 Å and the next at 4.49", "energy_from_the_grain_eV": 0.0, "k_mesh": [6, 6, 6], "energy_eV": -1326493.5965636377, "stress_GPa": [[-0.5283, -0.0, -0.0], [-0.0, -0.5283, -0.0], [-0.0, -0.0, -0.5283]], "total_site_moment_bohr_magnetons": 0.0, "start_made_by": "relaxation in the learned potential PET-OMat", "start_angstrom": {"symbols": ["Sn", "W", "W", "W", "W", "W", "W", "W", "W", "W", "W", "W", "W", "W", "W", "W", "W", "W", "W", "W", "W", "W", "W", "W", "W", "W", "W", "W", "W", "W", "W", "W", "W", "W", "W", "W", "W", "W", "W", "W", "W", "W", "W", "W", "W", "W", "W", "W", "W", "W", "W", "W", "W", "W", "W", "W", "W", "W", "W", "W", "W", "W", "W", "W", "W", "W", "W", "W", "W", "W", "W", "W", "W", "W", "W", "W", "W", "W", "W", "W", "W", "W", "W", "W", "W", "W", "W", "W", "W", "W", "W", "W", "W", "W", "W", "W", "W", "W", "W", "W", "W", "W", "W", "W", "W", "W", "W", "W", "W", "W", "W", "W", "W", "W", "W", "W", "W", "W", "W", "W", "W", "W", "W", "W", "W", "W", "W", "W"], "cell": [[12.6752, 0.0, 0.0], [0.0, 12.6752, 0.0], [0.0, 0.0, 12.6752]], "positions": [[0.000457, 0.001355, 0.004553], [1.618274, 1.619172, 1.622369], [0.000457, 0.001355, 3.16459], [1.585598, 1.586496, 4.765415], [0.000457, 0.001355, 6.342153], [1.585598, 1.586496, 7.918891], [0.000457, 0.001355, 9.519716], [1.618274, 1.619172, 11.061936], [0.000457, 3.161393, 0.004553], [1.585598, 4.762217, 1.589693], [0.000457, 3.174518, 3.177716], [1.585077, 4.755125, 4.758322], [0.000457, 3.169935, 6.342153], [1.585077, 4.755125, 7.925984], [0.000457, 3.174518, 9.50659], [1.585598, 4.762217, 11.094612], [0.000457, 6.338955, 0.004553], [1.585598, 7.915694, 1.589693], [0.000457, 6.338955, 3.173133], [1.585077, 7.922786, 4.758322], [0.000457, 6.338955, 6.342153], [1.585077, 7.922786, 7.925984], [0.000457, 6.338955, 9.511173], [1.585598, 7.915694, 11.094612], [0.000457, 9.516518, 0.004553], [1.618274, 11.058739, 1.622369], [0.000457, 9.503392, 3.177716], [1.585598, 11.091415, 4.765415], [0.000457, 9.507976, 6.342153], [1.585598, 11.091415, 7.918891], [0.000457, 9.503392, 9.50659], [1.618274, 11.058739, 11.061936], [3.160495, 0.001355, 0.004553], [4.761319, 1.586496, 1.589693], [3.17362, 0.001355, 3.177716], [4.754227, 1.585975, 4.758322], [3.169037, 0.001355, 6.342153], [4.754227, 1.585975, 7.925984], [3.17362, 0.001355, 9.50659], [4.761319, 1.586496, 11.094612], [3.17362, 3.174518, 0.004553], [4.754227, 4.755125, 1.589172], [3.171772, 3.17267, 3.175867], [4.755612, 4.75651, 4.759708], [3.169856, 3.170754, 6.342153], [4.755612, 4.75651, 7.924598], [3.171772, 3.17267, 9.508438], [4.754227, 4.755125, 11.095133], [3.169037, 6.338955, 0.004553], [4.754227, 7.922786, 1.589172], [3.169856, 6.338955, 3.173951], [4.755612, 7.9214, 4.759708], [3.170791, 6.338955, 6.342153], [4.755612, 7.9214, 7.924598], [3.169856, 6.338955, 9.510355], [4.754227, 7.922786, 11.095133], [3.17362, 9.503392, 0.004553], [4.761319, 11.091415, 1.589693], [3.171772, 9.505241, 3.175867], [4.754227, 11.091936, 4.758322], [3.169856, 9.507157, 6.342153], [4.754227, 11.091936, 7.925984], [3.171772, 9.505241, 9.508438], [4.761319, 11.091415, 11.094612], [6.338057, 0.001355, 0.004553], [7.914795, 1.586496, 1.589693], [6.338057, 0.001355, 3.173133], [7.921888, 1.585975, 4.758322], [6.338057, 0.001355, 6.342153], [7.921888, 1.585975, 7.925984], [6.338057, 0.001355, 9.511173], [7.914795, 1.586496, 11.094612], [6.338057, 3.169935, 0.004553], [7.921888, 4.755125, 1.589172], [6.338057, 3.170754, 3.173951], [7.920502, 4.75651, 4.759708], [6.338057, 3.171689, 6.342153], [7.920502, 4.75651, 7.924598], [6.338057, 3.170754, 9.510355], [7.921888, 4.755125, 11.095133], [6.338057, 6.338955, 0.004553], [7.921888, 7.922786, 1.589172], [6.338057, 6.338955, 3.174886], [7.920502, 7.9214, 4.759708], [6.338057, 6.338955, 6.342153], [7.920502, 7.9214, 7.924598], [6.338057, 6.338955, 9.50942], [7.921888, 7.922786, 11.095133], [6.338057, 9.507976, 0.004553], [7.914795, 11.091415, 1.589693], [6.338057, 9.507157, 3.173951], [7.921888, 11.091936, 4.758322], [6.338057, 9.506222, 6.342153], [7.921888, 11.091936, 7.925984], [6.338057, 9.507157, 9.510355], [7.914795, 11.091415, 11.094612], [9.51562, 0.001355, 0.004553], [11.057841, 1.619172, 1.622369], [9.502494, 0.001355, 3.177716], [11.090517, 1.586496, 4.765415], [9.507078, 0.001355, 6.342153], [11.090517, 1.586496, 7.918891], [9.502494, 0.001355, 9.50659], [11.057841, 1.619172, 11.061936], [9.502494, 3.174518, 0.004553], [11.090517, 4.762217, 1.589693], [9.504343, 3.17267, 3.175867], [11.091038, 4.755125, 4.758322], [9.506259, 3.170754, 6.342153], [11.091038, 4.755125, 7.925984], [9.504343, 3.17267, 9.508438], [11.090517, 4.762217, 11.094612], [9.507078, 6.338955, 0.004553], [11.090517, 7.915694, 1.589693], [9.506259, 6.338955, 3.173951], [11.091038, 7.922786, 4.758322], [9.505324, 6.338955, 6.342153], [11.091038, 7.922786, 7.925984], [9.506259, 6.338955, 9.510355], [11.090517, 7.915694, 11.094612], [9.502494, 9.503392, 0.004553], [11.057841, 11.058739, 1.622369], [9.504343, 9.505241, 3.175867], [11.090517, 11.091415, 4.765415], [9.506259, 9.507157, 6.342153], [11.090517, 11.091415, 7.918891], [9.504343, 9.505241, 9.508438], [11.057841, 11.058739, 11.061936]]}, "relaxed_by_dft_angstrom": {"symbols": ["Sn", "W", "W", "W", "W", "W", "W", "W", "W", "W", "W", "W", "W", "W", "W", "W", "W", "W", "W", "W", "W", "W", "W", "W", "W", "W", "W", "W", "W", "W", "W", "W", "W", "W", "W", "W", "W", "W", "W", "W", "W", "W", "W", "W", "W", "W", "W", "W", "W", "W", "W", "W", "W", "W", "W", "W", "W", "W", "W", "W", "W", "W", "W", "W", "W", "W", "W", "W", "W", "W", "W", "W", "W", "W", "W", "W", "W", "W", "W", "W", "W", "W", "W", "W", "W", "W", "W", "W", "W", "W", "W", "W", "W", "W", "W", "W", "W", "W", "W", "W", "W", "W", "W", "W", "W", "W", "W", "W", "W", "W", "W", "W", "W", "W", "W", "W", "W", "W", "W", "W", "W", "W", "W", "W", "W", "W", "W", "W"], "cell": [[12.6752, 0.0, 0.0], [0.0, 12.6752, 0.0], [0.0, 0.0, 12.6752]], "positions": [[0.000457, 0.001355, 0.004553], [1.622589, 1.623487, 1.626685], [0.000457, 0.001355, 3.161436], [1.585631, 1.586529, 4.765829], [0.000457, 0.001355, 6.342153], [1.585631, 1.586529, 7.918476], [0.000457, 0.001355, 9.52287], [1.622589, 1.623487, 11.057621], [0.000457, 3.158239, 0.004553], [1.585631, 4.762632, 1.589727], [0.000457, 3.178661, 3.181858], [1.585513, 4.755032, 4.758229], [0.000457, 3.170787, 6.342153], [1.585513, 4.755032, 7.926076], [0.000457, 3.178661, 9.502447], [1.585631, 4.762632, 11.094579], [0.000457, 6.338955, 0.004553], [1.585631, 7.915279, 1.589727], [0.000457, 6.338955, 3.173985], [1.585513, 7.922879, 4.758229], [0.000457, 6.338955, 6.342153], [1.585513, 7.922879, 7.926076], [0.000457, 6.338955, 9.510321], [1.585631, 7.915279, 11.094579], [0.000457, 9.519672, 0.004553], [1.622589, 11.054423, 1.626685], [0.000457, 9.49925, 3.181858], [1.585631, 11.091381, 4.765829], [0.000457, 9.507124, 6.342153], [1.585631, 11.091381, 7.918476], [0.000457, 9.49925, 9.502447], [1.622589, 11.054423, 11.057621], [3.157341, 0.001355, 0.004553], [4.761734, 1.586529, 1.589727], [3.177763, 0.001355, 3.181858], [4.754134, 1.586411, 4.758229], [3.169889, 0.001355, 6.342153], [4.754134, 1.586411, 7.926076], [3.177763, 0.001355, 9.502447], [4.761734, 1.586529, 11.094579], [3.177763, 3.178661, 0.004553], [4.754134, 4.755032, 1.589608], [3.172458, 3.173356, 3.176554], [4.755265, 4.756163, 4.75936], [3.169354, 3.170252, 6.342153], [4.755265, 4.756163, 7.924945], [3.172458, 3.173356, 9.507752], [4.754134, 4.755032, 11.094697], [3.169889, 6.338955, 0.004553], [4.754134, 7.922879, 1.589608], [3.169354, 6.338955, 3.17345], [4.755265, 7.921748, 4.75936], [3.173933, 6.338955, 6.342153], [4.755265, 7.921748, 7.924945], [3.169354, 6.338955, 9.510856], [4.754134, 7.922879, 11.094697], [3.177763, 9.49925, 0.004553], [4.761734, 11.091381, 1.589727], [3.172458, 9.504554, 3.176554], [4.754134, 11.0915, 4.758229], [3.169354, 9.507658, 6.342153], [4.754134, 11.0915, 7.926076], [3.172458, 9.504554, 9.507752], [4.761734, 11.091381, 11.094579], [6.338057, 0.001355, 0.004553], [7.914381, 1.586529, 1.589727], [6.338057, 0.001355, 3.173985], [7.921981, 1.586411, 4.758229], [6.338057, 0.001355, 6.342153], [7.921981, 1.586411, 7.926076], [6.338057, 0.001355, 9.510321], [7.914381, 1.586529, 11.094579], [6.338057, 3.170787, 0.004553], [7.921981, 4.755032, 1.589608], [6.338057, 3.170252, 3.17345], [7.92085, 4.756163, 4.75936], [6.338057, 3.174831, 6.342153], [7.92085, 4.756163, 7.924945], [6.338057, 3.170252, 9.510856], [7.921981, 4.755032, 11.094697], [6.338057, 6.338955, 0.004553], [7.921981, 7.922879, 1.589608], [6.338057, 6.338955, 3.178029], [7.92085, 7.921748, 4.75936], [6.338057, 6.338955, 6.342153], [7.92085, 7.921748, 7.924945], [6.338057, 6.338955, 9.506277], [7.921981, 7.922879, 11.094697], [6.338057, 9.507124, 0.004553], [7.914381, 11.091381, 1.589727], [6.338057, 9.507658, 3.17345], [7.921981, 11.0915, 4.758229], [6.338057, 9.50308, 6.342153], [7.921981, 11.0915, 7.926076], [6.338057, 9.507658, 9.510856], [7.914381, 11.091381, 11.094579], [9.518774, 0.001355, 0.004553], [11.053525, 1.623487, 1.626685], [9.498352, 0.001355, 3.181858], [11.090483, 1.586529, 4.765829], [9.506226, 0.001355, 6.342153], [11.090483, 1.586529, 7.918476], [9.498352, 0.001355, 9.502447], [11.053525, 1.623487, 11.057621], [9.498352, 3.178661, 0.004553], [11.090483, 4.762632, 1.589727], [9.503656, 3.173356, 3.176554], [11.090602, 4.755032, 4.758229], [9.50676, 3.170252, 6.342153], [11.090602, 4.755032, 7.926076], [9.503656, 3.173356, 9.507752], [11.090483, 4.762632, 11.094579], [9.506226, 6.338955, 0.004553], [11.090483, 7.915279, 1.589727], [9.50676, 6.338955, 3.17345], [11.090602, 7.922879, 4.758229], [9.502181, 6.338955, 6.342153], [11.090602, 7.922879, 7.926076], [9.50676, 6.338955, 9.510856], [11.090483, 7.915279, 11.094579], [9.498352, 9.49925, 0.004553], [11.053525, 11.054423, 1.626685], [9.503656, 9.504554, 3.176554], [11.090483, 11.091381, 4.765829], [9.50676, 9.507658, 6.342153], [11.090483, 11.091381, 7.918476], [9.503656, 9.504554, 9.507752], [11.053525, 11.054423, 11.057621]]}}, {"cell": "clean Σ3(111) tilt boundary", "k_mesh": [5, 5, 2], "energy_eV": -998118.0298213629, "stress_GPa": [[3.2011, 0.0045, -0.0], [0.0045, 3.2063, 0.0], [-0.0, 0.0, 0.6049]], "total_site_moment_bohr_magnetons": 0.0, "start_made_by": "relaxation in the learned potential PET-OMat", "start_angstrom": {"symbols": ["W", "W", "W", "W", "W", "W", "W", "W", "W", "W", "W", "W", "W", "W", "W", "W", "W", "W", "W", "W", "W", "W", "W", "W", "W", "W", "W", "W", "W", "W", "W", "W", "W", "W", "W", "W", "W", "W", "W", "W", "W", "W", "W", "W", "W", "W", "W", "W", "W", "W", "W", "W", "W", "W", "W", "W", "W", "W", "W", "W", "W", "W", "W", "W", "W", "W", "W", "W", "W", "W", "W", "W", "W", "W", "W", "W", "W", "W", "W", "W", "W", "W", "W", "W", "W", "W", "W", "W", "W", "W", "W", "W", "W", "W", "W", "W"], "cell": [[8.96272, -0.0, -0.0], [4.48136, 7.761943, -0.0], [-2.24068, 1.293657, 22.683283]], "positions": [[3.373783, 1.951391, 17.48035], [5.614534, 3.245007, 18.725477], [7.855053, 4.538757, 19.48855], [3.374066, 1.951228, 20.377689], [5.614447, 3.245057, 21.345914], [7.854928, 4.538829, 22.229298], [1.132801, 0.657908, 0.478503], [3.373283, 1.95168, 1.361887], [5.613664, 3.245509, 2.330112], [1.132676, 0.65798, 3.219251], [3.373195, 1.95173, 3.982324], [5.613946, 3.245346, 5.227451], [5.614208, 3.245195, 16.236951], [3.373164, 4.539063, 15.473301], [3.37325, 1.951699, 14.583852], [5.613972, 3.245331, 13.614098], [3.37338, 4.538938, 12.741907], [3.373524, 1.95154, 11.819066], [5.614205, 3.245197, 10.888735], [1.132989, 0.657799, 9.965894], [3.373757, 1.951406, 9.093703], [5.614479, 3.245039, 8.123949], [1.133206, 0.657674, 7.2345], [3.373521, 1.951542, 6.47085], [5.614463, 5.832362, 17.48035], [7.855214, 7.125979, 18.725477], [10.095733, 8.419729, 19.48855], [5.614745, 5.832199, 20.377689], [7.855127, 7.126029, 21.345914], [10.095608, 8.419801, 22.229298], [3.373481, 4.538879, 0.478503], [5.613963, 5.832651, 1.361887], [7.854344, 7.126481, 2.330112], [3.373356, 4.538952, 3.219251], [5.613875, 5.832702, 3.982324], [7.854626, 7.126318, 5.227451], [7.854888, 7.126167, 16.236951], [5.613844, 8.420034, 15.473301], [5.61393, 5.83267, 14.583852], [7.854652, 7.126303, 13.614098], [5.61406, 8.419909, 12.741907], [5.614204, 5.832512, 11.819066], [7.854885, 7.126169, 10.888735], [3.373669, 4.538771, 9.965894], [5.614437, 5.832377, 9.093703], [7.855159, 7.12601, 8.123949], [3.373886, 4.538646, 7.2345], [5.614201, 5.832514, 6.47085], [-1.107577, 1.951391, 17.48035], [1.133174, 3.245007, 18.725477], [3.373693, 4.538757, 19.48855], [-1.107294, 1.951228, 20.377689], [1.133087, 3.245057, 21.345914], [3.373568, 4.538829, 22.229298], [5.614161, 0.657908, 0.478503], [7.854642, 1.95168, 1.361887], [10.095024, 3.245509, 2.330112], [5.614036, 0.65798, 3.219251], [7.854555, 1.95173, 3.982324], [10.095306, 3.245346, 5.227451], [1.132848, 3.245195, 16.236951], [7.854524, 4.539063, 15.473301], [7.85461, 1.951699, 14.583852], [1.132612, 3.245331, 13.614098], [7.85474, 4.538938, 12.741907], [7.854884, 1.95154, 11.819066], [1.132845, 3.245197, 10.888735], [5.614349, 0.657799, 9.965894], [7.855117, 1.951406, 9.093703], [1.133119, 3.245039, 8.123949], [5.614566, 0.657674, 7.2345], [7.854881, 1.951542, 6.47085], [1.133103, 5.832362, 17.48035], [3.373854, 7.125979, 18.725477], [5.614373, 8.419729, 19.48855], [1.133386, 5.832199, 20.377689], [3.373767, 7.126029, 21.345914], [5.614248, 8.419801, 22.229298], [7.854841, 4.538879, 0.478503], [10.095322, 5.832651, 1.361887], [12.335704, 7.126481, 2.330112], [7.854716, 4.538952, 3.219251], [10.095235, 5.832702, 3.982324], [12.335986, 7.126318, 5.227451], [3.373528, 7.126167, 16.236951], [10.095204, 8.420034, 15.473301], [10.09529, 5.83267, 14.583852], [3.373292, 7.126303, 13.614098], [10.09542, 8.419909, 12.741907], [10.095564, 5.832512, 11.819066], [3.373525, 7.126169, 10.888735], [7.855029, 4.538771, 9.965894], [10.095797, 5.832377, 9.093703], [3.373799, 7.12601, 8.123949], [7.855245, 4.538646, 7.2345], [10.095561, 5.832514, 6.47085]]}, "relaxed_by_dft_angstrom": {"symbols": ["W", "W", "W", "W", "W", "W", "W", "W", "W", "W", "W", "W", "W", "W", "W", "W", "W", "W", "W", "W", "W", "W", "W", "W", "W", "W", "W", "W", "W", "W", "W", "W", "W", "W", "W", "W", "W", "W", "W", "W", "W", "W", "W", "W", "W", "W", "W", "W", "W", "W", "W", "W", "W", "W", "W", "W", "W", "W", "W", "W", "W", "W", "W", "W", "W", "W", "W", "W", "W", "W", "W", "W", "W", "W", "W", "W", "W", "W", "W", "W", "W", "W", "W", "W", "W", "W", "W", "W", "W", "W", "W", "W", "W", "W", "W", "W"], "cell": [[8.96272, 0.0, 0.0], [4.48136, 7.761943, 0.0], [-2.24068, 1.293657, 22.683283]], "positions": [[3.37345, 1.951583, 17.48807], [5.614173, 3.245215, 18.728719], [7.8549, 4.538845, 19.471028], [3.373553, 1.951524, 20.388191], [5.614162, 3.245222, 21.335154], [7.854886, 4.538853, 22.244527], [1.132843, 0.657884, 0.463274], [3.373567, 1.951516, 1.372647], [5.614177, 3.245213, 2.31961], [1.132829, 0.657892, 3.236773], [3.373556, 1.951522, 3.979082], [5.61428, 3.245154, 5.219731], [5.614155, 3.245226, 16.237531], [3.373458, 4.538893, 15.479676], [3.373469, 1.951572, 14.577424], [5.614112, 3.245251, 13.626086], [3.373487, 4.538876, 12.730171], [3.373558, 1.951521, 11.828872], [5.614171, 3.245217, 10.878929], [1.132883, 0.657861, 9.97763], [3.373617, 1.951486, 9.081715], [5.614261, 3.245165, 8.130377], [1.132911, 0.657844, 7.228125], [3.373575, 1.951511, 6.47027], [5.61413, 5.832555, 17.48807], [7.854853, 7.126187, 18.728719], [10.09558, 8.419817, 19.471028], [5.614233, 5.832495, 20.388191], [7.854842, 7.126193, 21.335154], [10.095566, 8.419825, 22.244527], [3.373523, 4.538855, 0.463274], [5.614247, 5.832487, 1.372647], [7.854857, 7.126185, 2.31961], [3.373509, 4.538863, 3.236773], [5.614236, 5.832494, 3.979082], [7.85496, 7.126125, 5.219731], [7.854835, 7.126198, 16.237531], [5.614138, 8.419864, 15.479676], [5.614149, 5.832544, 14.577424], [7.854792, 7.126222, 13.626086], [5.614167, 8.419848, 12.730171], [5.614238, 5.832492, 11.828872], [7.854851, 7.126188, 10.878929], [3.373563, 4.538832, 9.97763], [5.614297, 5.832458, 9.081715], [7.854941, 7.126136, 8.130377], [3.373591, 4.538816, 7.228125], [5.614255, 5.832483, 6.47027], [-1.10791, 1.951583, 17.48807], [1.132813, 3.245215, 18.728719], [3.37354, 4.538845, 19.471028], [-1.107807, 1.951524, 20.388191], [1.132802, 3.245222, 21.335154], [3.373526, 4.538853, 22.244527], [5.614203, 0.657884, 0.463274], [7.854927, 1.951516, 1.372647], [10.095537, 3.245213, 2.31961], [5.614189, 0.657892, 3.236773], [7.854916, 1.951522, 3.979082], [10.09564, 3.245154, 5.219731], [1.132795, 3.245226, 16.237531], [7.854818, 4.538893, 15.479676], [7.854829, 1.951572, 14.577424], [1.132752, 3.245251, 13.626086], [7.854847, 4.538876, 12.730171], [7.854918, 1.951521, 11.828872], [1.132811, 3.245217, 10.878929], [5.614243, 0.657861, 9.97763], [7.854977, 1.951486, 9.081715], [1.132901, 3.245165, 8.130377], [5.614271, 0.657844, 7.228125], [7.854935, 1.951511, 6.47027], [1.13277, 5.832555, 17.48807], [3.373493, 7.126187, 18.728719], [5.61422, 8.419817, 19.471028], [1.132873, 5.832495, 20.388191], [3.373482, 7.126193, 21.335154], [5.614206, 8.419825, 22.244527], [7.854883, 4.538855, 0.463274], [10.095607, 5.832487, 1.372647], [12.336217, 7.126185, 2.31961], [7.854869, 4.538863, 3.236773], [10.095596, 5.832494, 3.979082], [12.33632, 7.126125, 5.219731], [3.373475, 7.126198, 16.237531], [10.095498, 8.419864, 15.479676], [10.095509, 5.832544, 14.577424], [3.373432, 7.126222, 13.626086], [10.095527, 8.419848, 12.730171], [10.095598, 5.832492, 11.828872], [3.373491, 7.126188, 10.878929], [7.854923, 4.538832, 9.97763], [10.095657, 5.832458, 9.081715], [3.373581, 7.126136, 8.130377], [7.854951, 4.538816, 7.228125], [10.095615, 5.832483, 6.47027]]}}, {"cell": "Σ3(111) tilt boundary with one Sn", "site": "in place of one W, 0.0 Å from site 3, 14 neighbours at 2.93–3.29 Å and the next at 4.48", "energy_from_the_grain_eV": -1.613, "k_mesh": [5, 5, 2], "energy_eV": -993759.2745476308, "stress_GPa": [[2.3573, 0.0012, -0.002], [0.0012, 2.3587, 0.0012], [-0.002, 0.0012, -0.148]], "total_site_moment_bohr_magnetons": 0.0, "start_made_by": "relaxation in the learned potential PET-OMat", "start_angstrom": {"symbols": ["W", "W", "W", "W", "W", "W", "W", "W", "W", "W", "W", "W", "W", "W", "W", "W", "W", "W", "W", "W", "W", "W", "W", "W", "W", "W", "W", "W", "W", "W", "W", "W", "W", "W", "W", "W", "W", "W", "W", "W", "W", "W", "W", "W", "W", "W", "W", "W", "W", "W", "W", "W", "W", "W", "W", "W", "W", "W", "W", "Sn", "W", "W", "W", "W", "W", "W", "W", "W", "W", "W", "W", "W", "W", "W", "W", "W", "W", "W", "W", "W", "W", "W", "W", "W", "W", "W", "W", "W", "W", "W", "W", "W", "W", "W", "W", "W"], "cell": [[8.96272, 0.0, 0.0], [4.48136, 7.761943, 0.0], [-2.24068, 1.293657, 22.683283]], "positions": [[3.374863, 1.955208, 17.491674], [5.615559, 3.248519, 18.731169], [7.856268, 4.542496, 19.466842], [3.375335, 1.954937, 20.386725], [5.615891, 3.248967, 21.334687], [7.856615, 4.542296, 22.241659], [1.134517, 0.661357, 0.457854], [3.381538, 1.951355, 1.365195], [5.615908, 3.258994, 2.303617], [1.134661, 0.65687, 3.235116], [3.417971, 1.93032, 3.963099], [5.615683, 3.275959, 5.224598], [5.614116, 3.24981, 16.243055], [3.373667, 4.543385, 15.487888], [3.374036, 1.955686, 14.587268], [5.614489, 3.249447, 13.635276], [3.37281, 4.542299, 12.741461], [3.374126, 1.955635, 11.838802], [5.61476, 3.253016, 10.892864], [1.133275, 0.661708, 9.992086], [3.380384, 1.95202, 9.098392], [5.614301, 3.259315, 8.15659], [1.132669, 0.657643, 7.239331], [3.415056, 1.932003, 6.495257], [5.615327, 5.836305, 17.492274], [7.856531, 7.129997, 18.731169], [10.097133, 8.423361, 19.470042], [5.617251, 5.835194, 20.386664], [7.85631, 7.129485, 21.334687], [10.100305, 8.42153, 22.239353], [3.375198, 4.542331, 0.457854], [5.61571, 5.836084, 1.376133], [7.847634, 7.124457, 2.303617], [3.379157, 4.54445, 3.235116], [5.616027, 5.835902, 3.985885], [7.83283, 7.11617, 5.224598], [7.854692, 7.130602, 16.243055], [5.614198, 8.424099, 15.487888], [5.614575, 5.83674, 14.587007], [7.855193, 7.13046, 13.635276], [5.614711, 8.425385, 12.741461], [5.614922, 5.836538, 11.840801], [7.852237, 7.128441, 10.892864], [3.374274, 4.543231, 9.992086], [5.614728, 5.836651, 9.087629], [7.846553, 7.125689, 8.15659], [3.37749, 4.545788, 7.239331], [5.61399, 5.837077, 6.474545], [-1.106476, 1.954987, 17.492116], [1.134813, 3.248501, 18.731215], [3.374987, 4.542616, 19.470002], [-1.10606, 1.95636, 20.386578], [1.134036, 3.248951, 21.334495], [3.375245, 4.545898, 22.239363], [5.615828, 0.661387, 0.455968], [7.849799, 1.951258, 1.365292], [10.097661, 3.248428, 2.287426], [5.615512, 0.66157, 3.234095], [7.814665, 1.930239, 3.96292], [10.097239, 3.248672, 5.22306], [1.132751, 3.249693, 16.242802], [7.854695, 4.543405, 15.487867], [7.855008, 1.955656, 14.587316], [1.133128, 3.249476, 13.636544], [7.856711, 4.542242, 12.741525], [7.855522, 1.955619, 11.838978], [1.133351, 3.249346, 10.890356], [5.61475, 0.662009, 9.993126], [7.848658, 1.95193, 9.09843], [1.133231, 3.249416, 8.172638], [5.613883, 0.662509, 7.238165], [7.813336, 1.932428, 6.495693], [1.134385, 5.836272, 17.492116], [3.375184, 7.129652, 18.730997], [5.615524, 8.423339, 19.470002], [1.133405, 5.835227, 20.386578], [3.374977, 7.129771, 21.33346], [5.61281, 8.421476, 22.239363], [7.856489, 4.54237, 0.458141], [10.097113, 5.843719, 1.365292], [12.346928, 7.124442, 2.303456], [7.853062, 4.544348, 3.23587], [10.097748, 5.884656, 3.96292], [12.361578, 7.115984, 5.224239], [3.373434, 7.130662, 16.242812], [10.095468, 8.424323, 15.487798], [10.095908, 5.837009, 14.587316], [3.373819, 7.13044, 13.635189], [10.096059, 8.423982, 12.741126], [10.096198, 5.836582, 11.838978], [3.377302, 7.128429, 10.892761], [7.855068, 4.54319, 9.991944], [10.095959, 5.84437, 9.09843], [3.382226, 7.125586, 8.156258], [7.850707, 4.545708, 7.240083], [10.095188, 5.884712, 6.495693]]}, "relaxed_by_dft_angstrom": {"symbols": ["W", "W", "W", "W", "W", "W", "W", "W", "W", "W", "W", "W", "W", "W", "W", "W", "W", "W", "W", "W", "W", "W", "W", "W", "W", "W", "W", "W", "W", "W", "W", "W", "W", "W", "W", "W", "W", "W", "W", "W", "W", "W", "W", "W", "W", "W", "W", "W", "W", "W", "W", "W", "W", "W", "W", "W", "W", "W", "W", "Sn", "W", "W", "W", "W", "W", "W", "W", "W", "W", "W", "W", "W", "W", "W", "W", "W", "W", "W", "W", "W", "W", "W", "W", "W", "W", "W", "W", "W", "W", "W", "W", "W", "W", "W", "W", "W"], "cell": [[8.96272, 0.0, 0.0], [4.48136, 7.761943, 0.0], [-2.24068, 1.293657, 22.683283]], "positions": [[3.374278, 1.955547, 17.493204], [5.613664, 3.247072, 18.728872], [7.856271, 4.542495, 19.465723], [3.375268, 1.954975, 20.383493], [5.613568, 3.247585, 21.332049], [7.856514, 4.542355, 22.231914], [1.134469, 0.664472, 0.46105], [3.38641, 1.948542, 1.354013], [5.615661, 3.255092, 2.307717], [1.134407, 0.657128, 3.219816], [3.418081, 1.930257, 3.960718], [5.615317, 3.288004, 5.223831], [5.616, 3.250754, 16.243372], [3.374355, 4.543762, 15.492056], [3.374497, 1.95542, 14.59185], [5.614437, 3.250487, 13.635966], [3.37241, 4.54198, 12.747295], [3.37498, 1.955141, 11.84217], [5.61456, 3.252743, 10.898318], [1.13327, 0.664965, 9.989078], [3.386139, 1.948699, 9.10936], [5.614685, 3.254736, 8.152279], [1.133473, 0.658267, 7.249823], [3.417246, 1.930739, 6.497636], [5.614582, 5.836735, 17.489301], [7.856837, 7.132362, 18.728872], [10.097846, 8.42295, 19.469398], [5.618033, 5.834742, 20.37849], [7.856345, 7.132188, 21.332049], [10.100996, 8.421131, 22.233004], [3.372477, 4.540815, 0.46105], [5.615735, 5.836069, 1.377215], [7.85089, 7.126622, 2.307717], [3.378806, 4.544541, 3.219816], [5.615583, 5.836157, 3.982238], [7.822216, 7.110464, 5.223831], [7.854816, 7.128497, 16.243372], [5.614215, 8.423315, 15.492056], [5.613983, 5.837081, 14.585811], [7.854265, 7.129985, 13.635966], [5.614787, 8.425891, 12.747295], [5.614642, 5.8367, 11.83319], [7.852373, 7.12875, 10.898318], [3.37145, 4.541607, 9.989078], [5.614561, 5.836747, 9.087636], [7.850711, 7.127645, 8.152279], [3.377353, 4.54478, 7.249823], [5.614894, 5.836555, 6.479013], [-1.107022, 1.954833, 17.492518], [1.136612, 3.247463, 18.728059], [3.37523, 4.54342, 19.468881], [-1.106186, 1.95742, 20.378907], [1.136626, 3.247456, 21.331808], [3.375178, 4.54676, 22.232933], [5.615694, 0.661464, 0.456374], [7.845159, 1.948469, 1.353813], [10.097099, 3.248753, 2.30277], [5.615649, 0.661491, 3.233153], [7.813247, 1.930218, 3.960641], [10.096418, 3.249146, 5.228175], [1.131784, 3.250251, 16.242383], [7.854867, 4.543306, 15.490083], [7.854593, 1.954817, 14.590263], [1.133372, 3.249334, 13.635856], [7.856745, 4.542222, 12.746673], [7.854162, 1.95526, 11.841945], [1.133243, 3.249409, 10.900516], [5.614642, 0.662072, 9.995214], [7.843309, 1.948539, 9.109272], [1.13346, 3.249283, 8.158767], [5.614897, 0.661925, 7.237513], [7.812533, 1.930748, 6.497564], [1.134246, 5.836823, 17.492518], [3.374777, 7.129887, 18.731812], [5.614949, 8.422728, 19.468881], [1.132423, 5.834805, 20.378907], [3.375118, 7.12969, 21.340728], [5.612031, 8.421103, 22.232933], [7.858926, 4.540963, 0.461303], [10.097208, 5.849132, 1.353813], [12.343396, 7.126481, 2.307634], [7.852508, 4.544668, 3.219236], [10.097057, 5.885894, 3.960641], [12.370612, 7.110768, 5.223797], [3.374336, 7.130142, 16.246147], [10.096312, 8.423836, 15.491341], [10.096427, 5.837788, 14.590263], [3.374784, 7.129883, 13.636097], [10.095727, 8.424173, 12.746435], [10.095828, 5.837939, 11.841945], [3.376765, 7.128739, 10.898633], [7.857909, 4.54155, 9.988801], [10.096222, 5.850699, 9.109272], [3.378626, 7.127665, 8.152172], [7.85219, 4.544851, 7.24985], [10.096242, 5.886247, 6.497564]]}}, {"cell": "Σ3(111) tilt boundary with one Sn", "site": "in place of one W, 0.3 Å from site 2, 13 neighbours at 2.74–3.36 Å and the next at 3.74", "energy_from_the_grain_eV": -1.055, "k_mesh": [5, 5, 2], "energy_eV": -993758.7178934911, "stress_GPa": [[2.375, 0.0012, -0.0036], [0.0012, 2.3764, 0.0021], [-0.0036, 0.0021, -0.0624]], "total_site_moment_bohr_magnetons": 0.0, "start_made_by": "relaxation in the learned potential PET-OMat", "start_angstrom": {"symbols": ["W", "W", "W", "W", "W", "W", "W", "W", "W", "Sn", "W", "W", "W", "W", "W", "W", "W", "W", "W", "W", "W", "W", "W", "W", "W", "W", "W", "W", "W", "W", "W", "W", "W", "W", "W", "W", "W", "W", "W", "W", "W", "W", "W", "W", "W", "W", "W", "W", "W", "W", "W", "W", "W", "W", "W", "W", "W", "W", "W", "W", "W", "W", "W", "W", "W", "W", "W", "W", "W", "W", "W", "W", "W", "W", "W", "W", "W", "W", "W", "W", "W", "W", "W", "W", "W", "W", "W", "W", "W", "W", "W", "W", "W", "W", "W", "W"], "cell": [[8.96272, 0.0, 0.0], [4.48136, 7.761943, 0.0], [-2.24068, 1.293657, 22.683283]], "positions": [[3.375025, 1.95464, 17.489649], [5.620028, 3.246276, 18.728809], [7.856726, 4.541409, 19.473489], [3.375725, 1.958326, 20.386751], [5.612838, 3.250428, 21.330657], [7.857107, 4.545735, 22.245573], [1.13535, 0.660878, 0.439566], [3.362248, 1.947527, 1.369996], [5.616526, 3.248298, 2.282072], [1.135069, 0.66104, 3.531332], [3.463001, 2.004824, 3.9976], [5.615045, 3.249154, 5.212814], [5.6135, 3.250045, 16.239113], [3.373367, 4.543387, 15.482592], [3.373737, 1.955756, 14.581495], [5.614201, 3.249642, 13.629172], [3.373575, 4.543267, 12.734404], [3.373851, 1.955816, 11.834324], [5.614297, 3.249585, 10.883383], [1.132902, 0.662291, 9.988522], [3.373676, 1.956101, 9.090157], [5.614125, 3.249686, 8.125032], [1.132164, 0.662716, 7.256918], [3.362847, 1.950311, 6.488721], [5.616116, 5.836325, 17.489649], [7.856815, 7.129496, 18.73053], [10.098119, 8.423616, 19.473489], [5.613275, 5.833875, 20.386751], [7.856614, 7.129611, 21.334321], [10.094562, 8.421123, 22.245573], [3.376313, 4.541686, 0.447112], [5.615888, 5.850946, 1.369996], [7.881775, 7.115085, 2.313256], [3.378322, 4.540526, 3.221583], [5.616644, 5.735044, 3.9976], [7.876243, 7.118279, 5.217826], [7.854715, 7.130708, 16.240618], [5.613873, 8.424459, 15.48338], [5.614506, 5.836882, 14.581495], [7.855168, 7.130446, 13.630133], [5.614429, 8.424138, 12.736488], [5.614512, 5.836753, 11.834324], [7.855777, 7.130095, 10.883807], [3.374724, 4.542603, 9.982514], [5.614176, 5.836761, 9.090157], [7.857571, 7.129059, 8.136192], [3.376489, 4.541584, 7.235384], [5.613777, 5.849036, 6.488721], [-1.106377, 1.955139, 17.490142], [1.131056, 3.246278, 18.728774], [3.375323, 4.542257, 19.463198], [-1.105645, 1.954718, 20.401139], [1.13784, 3.250405, 21.330481], [3.37566, 4.542062, 22.250952], [5.616433, 0.66193, 0.447091], [7.870341, 1.947058, 1.370023], [10.097727, 3.276395, 2.314091], [5.616426, 0.664377, 3.221007], [7.770499, 2.004701, 3.997102], [10.096827, 3.271981, 5.218927], [1.133036, 3.2502, 16.239278], [7.854609, 4.543274, 15.483049], [7.854868, 1.955991, 14.581056], [1.132839, 3.249972, 13.629729], [7.855163, 4.543229, 12.734536], [7.855082, 1.955868, 11.834372], [1.133013, 3.250467, 10.883787], [5.614321, 0.663495, 9.982753], [7.854658, 1.956111, 9.090178], [1.132633, 3.2531, 8.136228], [5.613838, 0.667012, 7.235616], [7.86504, 1.950118, 6.488377], [1.133817, 5.836392, 17.489562], [3.37554, 7.133839, 18.728774], [5.615354, 8.423603, 19.473676], [1.138023, 5.833963, 20.386701], [3.375359, 7.125901, 21.330481], [5.619425, 8.421253, 22.246103], [7.856341, 4.541563, 0.447091], [10.097827, 5.835647, 1.372825], [12.314154, 7.115359, 2.314091], [7.854218, 4.540346, 3.221007], [10.097406, 5.835891, 3.989183], [12.317527, 7.118346, 5.218927], [3.373134, 7.130164, 16.239278], [10.095446, 8.424518, 15.483049], [10.095458, 5.837015, 14.581379], [3.373234, 7.130449, 13.629729], [10.095763, 8.42406, 12.734536], [10.095764, 5.836838, 11.833198], [3.372891, 7.130051, 10.883787], [7.853929, 4.54261, 9.982753], [10.09545, 5.837019, 9.086297], [3.370422, 7.129063, 8.136228], [7.850641, 4.541268, 7.235616], [10.094626, 5.837495, 6.47405]]}, "relaxed_by_dft_angstrom": {"symbols": ["W", "W", "W", "W", "W", "W", "W", "W", "W", "Sn", "W", "W", "W", "W", "W", "W", "W", "W", "W", "W", "W", "W", "W", "W", "W", "W", "W", "W", "W", "W", "W", "W", "W", "W", "W", "W", "W", "W", "W", "W", "W", "W", "W", "W", "W", "W", "W", "W", "W", "W", "W", "W", "W", "W", "W", "W", "W", "W", "W", "W", "W", "W", "W", "W", "W", "W", "W", "W", "W", "W", "W", "W", "W", "W", "W", "W", "W", "W", "W", "W", "W", "W", "W", "W", "W", "W", "W", "W", "W", "W", "W", "W", "W", "W", "W", "W"], "cell": [[8.96272, 0.0, 0.0], [4.48136, 7.761943, 0.0], [-2.24068, 1.293657, 22.683283]], "positions": [[3.374436, 1.953587, 17.488866], [5.625166, 3.24331, 18.722159], [7.857104, 4.543933, 19.477304], [3.375688, 1.960107, 20.377643], [5.612731, 3.25049, 21.330548], [7.856866, 4.546736, 22.234133], [1.134764, 0.661216, 0.442312], [3.355438, 1.943177, 1.36845], [5.616187, 3.248494, 2.279934], [1.134805, 0.661193, 3.541017], [3.471312, 2.01043, 3.998943], [5.615439, 3.248926, 5.171138], [5.610641, 3.251696, 16.236937], [3.373982, 4.543032, 15.480819], [3.373617, 1.955284, 14.582921], [5.613844, 3.249847, 13.625023], [3.373591, 4.543257, 12.737736], [3.372377, 1.955006, 11.833755], [5.614149, 3.249671, 10.88693], [1.132896, 0.662295, 9.982756], [3.377111, 1.957693, 9.097243], [5.614322, 3.249571, 8.105302], [1.1329, 0.662292, 7.281182], [3.349163, 1.941415, 6.489385], [5.616734, 5.837361, 17.488866], [7.856709, 7.129557, 18.725244], [10.096122, 8.422027, 19.477304], [5.611714, 5.833016, 20.377643], [7.856829, 7.129487, 21.335961], [10.093576, 8.420831, 22.234133], [3.378057, 4.540679, 0.449962], [5.616251, 5.859018, 1.36845], [7.884798, 7.11334, 2.314995], [3.372568, 4.543848, 3.204445], [5.615944, 5.725042, 3.998943], [7.879113, 7.116622, 5.237883], [7.855421, 7.1303, 16.237457], [5.612687, 8.425143, 15.484265], [5.614855, 5.837221, 14.582921], [7.855437, 7.130291, 13.630723], [5.613674, 8.424574, 12.740432], [5.614476, 5.838434, 11.833755], [7.856849, 7.129476, 10.889807], [3.378517, 4.540413, 9.981707], [5.614516, 5.832991, 9.097243], [7.858795, 7.128352, 8.145286], [3.375941, 4.541901, 7.236385], [5.614639, 5.865335, 6.489385], [-1.107139, 1.955579, 17.502719], [1.125759, 3.242783, 18.722693], [3.375171, 4.542345, 19.458738], [-1.105699, 1.954748, 20.395187], [1.13824, 3.250348, 21.330687], [3.375642, 4.542073, 22.246361], [5.616302, 0.664031, 0.449994], [7.876939, 1.943248, 1.368272], [10.097544, 3.280669, 2.31497], [5.615945, 0.657869, 3.204499], [7.760806, 2.010298, 3.998564], [10.096644, 3.27625, 5.237189], [1.136578, 3.252592, 16.237348], [7.854444, 4.541461, 15.483513], [7.854672, 1.956104, 14.585303], [1.133072, 3.250536, 13.628597], [7.854668, 4.542603, 12.738163], [7.855954, 1.955364, 11.83377], [1.132914, 3.251956, 10.890186], [5.614323, 0.667959, 9.981658], [7.851714, 1.957812, 9.097433], [1.133099, 3.253979, 8.145075], [5.614611, 0.664538, 7.236763], [7.880011, 1.941475, 6.488618], [1.132063, 5.837404, 17.486887], [3.375919, 7.140174, 18.722693], [5.617631, 8.422289, 19.477647], [1.139633, 5.833034, 20.377571], [3.375608, 7.125583, 21.330687], [5.620358, 8.420715, 22.234415], [7.854455, 4.540626, 0.449994], [10.097551, 5.835806, 1.361082], [12.310362, 7.113381, 2.31497], [7.859613, 4.544016, 3.204499], [10.097621, 5.835766, 4.003756], [12.313738, 7.11637, 5.237189], [3.372833, 7.1259, 16.237348], [10.096933, 8.425566, 15.483513], [10.094668, 5.837471, 14.5806], [3.372862, 7.129964, 13.628597], [10.096057, 8.424801, 12.738163], [10.095331, 5.837088, 11.831856], [3.371553, 7.129391, 10.890186], [7.850064, 4.540376, 9.981658], [10.0957, 5.836875, 9.092819], [3.369893, 7.128219, 8.145075], [7.853171, 4.541837, 7.236763], [10.095707, 5.836871, 6.483348]]}}, {"cell": "Σ3(111) tilt boundary with one Sn", "site": "in place of one W, 0.0 Å from site 1, with like sites only 2.49 Å apart, 11 neighbours at 2.55–3.03 Å and the next at 4.21", "energy_from_the_grain_eV": -0.598, "k_mesh": [5, 5, 2], "energy_eV": -993758.2535620502, "stress_GPa": [[2.4811, 0.0029, -0.0011], [0.0029, 2.4845, 0.0006], [-0.0011, 0.0006, -0.4531]], "total_site_moment_bohr_magnetons": 0.0, "start_made_by": "relaxation in the learned potential PET-OMat", "start_angstrom": {"symbols": ["W", "Sn", "W", "W", "W", "W", "W", "W", "W", "W", "W", "W", "W", "W", "W", "W", "W", "W", "W", "W", "W", "W", "W", "W", "W", "W", "W", "W", "W", "W", "W", "W", "W", "W", "W", "W", "W", "W", "W", "W", "W", "W", "W", "W", "W", "W", "W", "W", "W", "W", "W", "W", "W", "W", "W", "W", "W", "W", "W", "W", "W", "W", "W", "W", "W", "W", "W", "W", "W", "W", "W", "W", "W", "W", "W", "W", "W", "W", "W", "W", "W", "W", "W", "W", "W", "W", "W", "W", "W", "W", "W", "W", "W", "W", "W", "W"], "cell": [[8.96272, 0.0, 0.0], [4.48136, 7.761943, 0.0], [-2.24068, 1.293657, 22.683283]], "positions": [[3.328175, 1.927652, 17.433689], [5.615919, 3.248648, 18.763192], [7.919066, 4.579232, 19.507745], [3.385468, 1.961824, 20.385763], [5.61475, 3.249324, 21.416653], [7.860242, 4.545148, 22.260443], [1.137584, 0.659588, 0.484747], [3.374298, 1.951015, 1.383408], [5.614396, 3.249528, 2.334842], [1.132648, 0.662438, 3.248255], [3.3747, 1.955339, 3.988354], [5.614845, 3.249269, 5.228391], [5.614425, 3.249512, 16.20884], [3.378767, 4.54027, 15.480678], [3.373729, 1.955146, 14.562999], [5.61493, 3.249221, 13.612185], [3.373587, 4.543261, 12.726265], [3.375209, 1.955685, 11.82671], [5.615019, 3.249168, 10.873986], [1.134035, 0.661637, 9.977446], [3.373851, 1.955196, 9.083407], [5.614864, 3.249259, 8.134017], [1.13387, 0.661731, 7.231746], [3.373998, 1.955863, 6.476462], [5.616064, 5.890392, 17.433689], [7.861536, 7.12677, 18.736845], [10.096533, 8.350716, 19.507745], [5.615118, 5.823689, 20.385763], [7.843368, 7.137259, 21.356779], [10.096639, 8.418701, 22.260443], [3.374499, 4.542734, 0.478358], [5.618893, 5.838767, 1.383408], [7.856001, 7.129967, 2.335519], [3.374253, 4.542875, 3.248671], [5.615349, 5.836257, 3.988354], [7.856266, 7.129813, 5.228611], [7.848699, 7.134182, 16.239631], [5.615139, 8.423728, 15.459449], [5.61503, 5.837194, 14.562999], [7.856705, 7.129559, 13.623482], [5.615276, 8.423649, 12.71953], [5.615304, 5.835643, 11.82671], [7.856681, 7.129573, 10.877529], [3.374221, 4.542894, 9.977836], [5.615047, 5.837063, 9.083407], [7.855849, 7.130054, 8.133225], [3.374005, 4.543018, 7.231718], [5.614544, 5.836603, 6.476462], [-1.059539, 1.928097, 17.434342], [1.13393, 3.255236, 18.736652], [3.311075, 4.579351, 19.507191], [-1.117936, 1.961814, 20.385649], [1.13382, 3.234845, 21.356604], [3.370188, 4.545221, 22.260398], [5.611778, 0.659583, 0.485014], [7.855634, 1.955549, 1.398241], [10.097526, 3.24953, 2.334954], [5.616022, 0.662438, 3.248488], [7.856051, 1.955308, 3.999121], [10.097694, 3.249298, 5.228758], [1.133487, 3.241157, 16.239497], [7.851102, 4.540178, 15.480069], [7.856317, 1.955154, 14.563586], [1.133699, 3.250254, 13.623619], [7.856821, 4.543336, 12.72627], [7.855381, 1.955696, 11.827349], [1.134034, 3.250097, 10.87776], [5.615019, 0.661289, 9.978023], [7.856432, 1.955087, 9.086122], [1.133949, 3.249338, 8.133743], [5.614145, 0.661672, 7.232207], [7.85515, 1.955829, 6.483315], [1.134416, 5.836046, 17.470241], [3.369219, 7.126872, 18.736652], [5.61515, 8.423721, 19.47933], [1.133479, 5.836587, 20.417662], [3.386824, 7.137162, 21.356604], [5.615314, 8.423627, 22.239079], [7.856045, 4.546768, 0.485014], [10.092433, 5.838762, 1.383517], [12.33732, 7.128966, 2.334954], [7.855695, 4.541665, 3.248488], [10.096782, 5.836251, 3.988462], [12.337605, 7.128937, 5.228758], [3.381191, 7.134296, 16.239497], [10.096373, 8.429103, 15.480069], [10.096645, 5.83633, 14.580482], [3.37342, 7.129563, 13.623619], [10.096499, 8.422571, 12.72627], [10.096607, 5.836351, 11.828541], [3.373723, 7.129351, 10.87776], [7.856189, 4.543108, 9.978023], [10.096546, 5.836386, 9.084299], [3.374338, 7.129805, 8.133743], [7.855419, 4.543673, 7.232207], [10.095894, 5.836763, 6.476573]]}, "relaxed_by_dft_angstrom": {"symbols": ["W", "Sn", "W", "W", "W", "W", "W", "W", "W", "W", "W", "W", "W", "W", "W", "W", "W", "W", "W", "W", "W", "W", "W", "W", "W", "W", "W", "W", "W", "W", "W", "W", "W", "W", "W", "W", "W", "W", "W", "W", "W", "W", "W", "W", "W", "W", "W", "W", "W", "W", "W", "W", "W", "W", "W", "W", "W", "W", "W", "W", "W", "W", "W", "W", "W", "W", "W", "W", "W", "W", "W", "W", "W", "W", "W", "W", "W", "W", "W", "W", "W", "W", "W", "W", "W", "W", "W", "W", "W", "W", "W", "W", "W", "W", "W", "W"], "cell": [[8.96272, 0.0, 0.0], [4.48136, 7.761943, 0.0], [-2.24068, 1.293657, 22.683283]], "positions": [[3.344587, 1.938428, 17.423632], [5.615193, 3.249068, 18.780667], [7.921241, 4.580265, 19.527184], [3.382479, 1.959787, 20.37936], [5.615349, 3.248978, 21.437814], [7.860953, 4.545635, 22.266964], [1.136786, 0.660049, 0.4901], [3.374505, 1.951019, 1.384276], [5.613839, 3.24985, 2.341411], [1.132374, 0.662596, 3.242116], [3.374585, 1.953373, 3.988279], [5.61501, 3.249174, 5.235618], [5.615023, 3.249167, 16.23349], [3.366958, 4.547087, 15.47184], [3.373115, 1.954701, 14.561966], [5.61508, 3.249134, 13.612125], [3.376114, 4.541801, 12.723979], [3.376263, 1.95651, 11.824387], [5.614515, 3.249459, 10.877313], [1.134085, 0.661608, 9.974405], [3.374005, 1.955313, 9.081551], [5.615279, 3.249019, 8.131193], [1.134008, 0.661653, 7.228336], [3.374446, 1.955224, 6.474272], [5.614938, 5.870791, 17.423632], [7.874082, 7.119527, 18.732029], [10.096727, 8.348316, 19.527184], [5.615386, 5.827295, 20.37936], [7.83709, 7.140884, 21.357796], [10.096573, 8.417842, 22.266964], [3.374544, 4.542708, 0.487463], [5.618992, 5.838586, 1.384276], [7.855776, 7.130096, 2.332884], [3.374657, 4.542642, 3.250398], [5.616994, 5.83734, 3.988279], [7.856049, 7.129938, 5.232774], [7.848389, 7.134361, 16.234549], [5.61504, 8.423785, 15.449654], [5.615108, 5.837948, 14.561966], [7.856251, 7.129821, 13.616385], [5.614973, 8.423824, 12.719862], [5.615116, 5.834318, 11.824387], [7.856555, 7.129646, 10.877124], [3.373956, 4.543047, 9.974648], [5.615024, 5.836871, 9.081551], [7.855206, 7.130425, 8.129804], [3.374732, 4.542599, 7.229577], [5.615321, 5.836534, 6.474272], [-1.077091, 1.938231, 17.423068], [1.134035, 3.270025, 18.732152], [3.309391, 4.580323, 19.527553], [-1.11438, 1.95976, 20.379205], [1.133928, 3.227317, 21.35777], [3.369614, 4.545554, 22.266797], [5.61242, 0.660088, 0.490207], [7.856103, 1.955278, 1.397649], [10.097878, 3.249681, 2.34145], [5.616792, 0.662826, 3.242087], [7.855859, 1.955419, 4.000504], [10.0965, 3.249434, 5.234847], [1.133755, 3.240639, 16.234726], [7.86315, 4.547235, 15.471806], [7.856911, 1.954812, 14.562121], [1.133609, 3.249816, 13.616359], [7.853924, 4.541729, 12.723728], [7.853851, 1.956579, 11.824929], [1.134117, 3.250389, 10.877068], [5.61472, 0.661108, 9.974809], [7.856155, 1.955248, 9.086553], [1.133556, 3.248417, 8.131377], [5.614825, 0.661846, 7.230087], [7.855687, 1.955518, 6.482666], [1.133908, 5.836339, 17.497542], [3.356465, 7.119386, 18.732152], [5.615242, 8.423668, 19.450093], [1.133853, 5.836371, 20.441475], [3.393398, 7.140833, 21.35777], [5.615368, 8.423596, 22.229824], [7.855929, 4.54596, 0.490207], [10.092927, 5.838476, 1.384813], [12.337365, 7.128586, 2.34145], [7.855744, 4.540805, 3.242087], [10.094783, 5.837405, 3.988649], [12.33689, 7.129903, 5.234847], [3.381774, 7.134322, 16.234726], [10.096286, 8.41514, 15.471806], [10.096187, 5.836594, 14.568235], [3.373753, 7.129859, 13.616359], [10.096441, 8.425883, 12.723728], [10.096325, 5.836514, 11.826992], [3.373511, 7.129133, 10.877068], [7.856196, 4.543458, 9.974809], [10.096588, 5.836362, 9.082972], [3.374938, 7.130605, 8.131377], [7.855609, 4.542998, 7.230087], [10.09624, 5.836563, 6.475523]]}}, {"cell": "clean Σ5(310) tilt boundary", "k_mesh": [4, 3, 2], "energy_eV": -1122879.6833611936, "stress_GPa": [[5.3505, -0.0, -0.0], [-0.0, 3.3657, -0.0], [-0.0, -0.0, 0.2856]], "total_site_moment_bohr_magnetons": 0.0, "start_made_by": "relaxation in the learned potential PET-OMat", "start_angstrom": {"symbols": ["W", "W", "W", "W", "W", "W", "W", "W", "W", "W", "W", "W", "W", "W", "W", "W", "W", "W", "W", "W", "W", "W", "W", "W", "W", "W", "W", "W", "W", "W", "W", "W", "W", "W", "W", "W", "W", "W", "W", "W", "W", "W", "W", "W", "W", "W", "W", "W", "W", "W", "W", "W", "W", "W", "W", "W", "W", "W", "W", "W", "W", "W", "W", "W", "W", "W", "W", "W", "W", "W", "W", "W", "W", "W", "W", "W", "W", "W", "W", "W", "W", "W", "W", "W", "W", "W", "W", "W", "W", "W", "W", "W", "W", "W", "W", "W", "W", "W", "W", "W", "W", "W", "W", "W", "W", "W", "W", "W"], "cell": [[9.5064, 0.0, 0.0], [0.0, 10.020625, -0.0], [0.0, 0.0, 18.675206]], "positions": [[2.373036, 4.049415, 14.532093], [3.667235, 2.016267, 15.774028], [3.725442, 5.015273, 16.673245], [2.123932, 3.023642, 17.701114], [0.545757, 0.999343, 0.038928], [3.714557, 4.023416, 1.012449], [2.123932, 1.999118, 2.02547], [2.141042, 5.017799, 3.053339], [3.667235, 3.006492, 3.952556], [1.078836, 2.016267, 13.290159], [2.605029, 0.00496, 12.390942], [2.622139, 3.023642, 11.363073], [1.031514, 0.999343, 10.350052], [8.953514, 9.033728, 9.376531], [2.622139, 1.999118, 8.363511], [1.020629, 0.007487, 7.335642], [1.078836, 3.006492, 6.436425], [2.373036, 0.973344, 5.19449], [3.957436, 9.059728, 14.532093], [5.251635, 7.02658, 15.774028], [5.309842, 0.00496, 16.673245], [3.708332, 8.033954, 17.701114], [2.130157, 6.009656, 0.038928], [5.298957, 9.033728, 1.012449], [3.708332, 7.00943, 2.02547], [3.725442, 0.007487, 3.053339], [5.251635, 8.016805, 3.952556], [2.663236, 7.02658, 13.290159], [4.189429, 5.015273, 12.390942], [4.206539, 8.033954, 11.363073], [2.615914, 6.009656, 10.350052], [1.031514, 4.023416, 9.376531], [4.206539, 7.00943, 8.363511], [2.605029, 5.017799, 7.335642], [2.663236, 8.016805, 6.436425], [3.957436, 5.983657, 5.19449], [5.541836, 4.049415, 14.532093], [6.836035, 2.016267, 15.774028], [6.894242, 5.015273, 16.673245], [5.292732, 3.023642, 17.701114], [3.714557, 0.999343, 0.038928], [6.883357, 4.023416, 1.012449], [5.292732, 1.999118, 2.02547], [5.309842, 5.017799, 3.053339], [6.836035, 3.006492, 3.952556], [4.247636, 2.016267, 13.290159], [5.773829, 0.00496, 12.390942], [5.790939, 3.023642, 11.363073], [4.200314, 0.999343, 10.350052], [2.615914, 9.033728, 9.376531], [5.790939, 1.999118, 8.363511], [4.189429, 0.007487, 7.335642], [4.247636, 3.006492, 6.436425], [5.541836, 0.973344, 5.19449], [7.126236, 9.059728, 14.532093], [8.420435, 7.02658, 15.774028], [8.478642, 0.00496, 16.673245], [6.877132, 8.033954, 17.701114], [5.298957, 6.009656, 0.038928], [8.467757, 9.033728, 1.012449], [6.877132, 7.00943, 2.02547], [6.894242, 0.007487, 3.053339], [8.420435, 8.016805, 3.952556], [5.832036, 7.02658, 13.290159], [7.358229, 5.015273, 12.390942], [7.375339, 8.033954, 11.363073], [5.784714, 6.009656, 10.350052], [4.200314, 4.023416, 9.376531], [7.375339, 7.00943, 8.363511], [5.773829, 5.017799, 7.335642], [5.832036, 8.016805, 6.436425], [7.126236, 5.983657, 5.19449], [8.710636, 4.049415, 14.532093], [0.498435, 2.016267, 15.774028], [0.556642, 5.015273, 16.673245], [8.461532, 3.023642, 17.701114], [6.883357, 0.999343, 0.038928], [0.545757, 4.023416, 1.012449], [8.461532, 1.999118, 2.02547], [8.478642, 5.017799, 3.053339], [0.498435, 3.006492, 3.952556], [7.416436, 2.016267, 13.290159], [8.942629, 0.00496, 12.390942], [8.959739, 3.023642, 11.363073], [7.369114, 0.999343, 10.350052], [5.784714, 9.033728, 9.376531], [8.959739, 1.999118, 8.363511], [7.358229, 0.007487, 7.335642], [7.416436, 3.006492, 6.436425], [8.710636, 0.973344, 5.19449], [0.788636, 9.059728, 14.532093], [2.082835, 7.02658, 15.774028], [2.141042, 0.00496, 16.673245], [0.539532, 8.033954, 17.701114], [8.467757, 6.009656, 0.038928], [2.130157, 9.033728, 1.012449], [0.539532, 7.00943, 2.02547], [0.556642, 0.007487, 3.053339], [2.082835, 8.016805, 3.952556], [9.000836, 7.02658, 13.290159], [1.020629, 5.015273, 12.390942], [1.037739, 8.033954, 11.363073], [8.953514, 6.009656, 10.350052], [7.369114, 4.023416, 9.376531], [1.037739, 7.00943, 8.363511], [8.942629, 5.017799, 7.335642], [9.000836, 8.016805, 6.436425], [0.788636, 5.983657, 5.19449]]}, "relaxed_by_dft_angstrom": {"symbols": ["W", "W", "W", "W", "W", "W", "W", "W", "W", "W", "W", "W", "W", "W", "W", "W", "W", "W", "W", "W", "W", "W", "W", "W", "W", "W", "W", "W", "W", "W", "W", "W", "W", "W", "W", "W", "W", "W", "W", "W", "W", "W", "W", "W", "W", "W", "W", "W", "W", "W", "W", "W", "W", "W", "W", "W", "W", "W", "W", "W", "W", "W", "W", "W", "W", "W", "W", "W", "W", "W", "W", "W", "W", "W", "W", "W", "W", "W", "W", "W", "W", "W", "W", "W", "W", "W", "W", "W", "W", "W", "W", "W", "W", "W", "W", "W", "W", "W", "W", "W", "W", "W", "W", "W", "W", "W", "W", "W"], "cell": [[9.5064, 0.0, 0.0], [0.0, 10.020625, 0.0], [0.0, 0.0, 18.675206]], "positions": [[2.373036, 4.037517, 14.532093], [3.594431, 2.003115, 15.765223], [3.662428, 5.007804, 16.67887], [2.076861, 3.022158, 17.704202], [0.490946, 1.002311, 0.036377], [3.659746, 4.020448, 1.015001], [2.076861, 2.000601, 2.022382], [2.078028, 5.025268, 3.047714], [3.594431, 3.019645, 3.961361], [1.15164, 2.003115, 13.298964], [2.668043, -0.002508, 12.385317], [2.66921, 3.022158, 11.359985], [1.086325, 1.002311, 10.352604], [9.008325, 9.030761, 9.37398], [2.66921, 2.000601, 8.366599], [1.083643, 0.014955, 7.341267], [1.15164, 3.019645, 6.42762], [2.373036, 0.985242, 5.19449], [3.957436, 9.047829, 14.532093], [5.178831, 7.013427, 15.765223], [5.246828, -0.002508, 16.67887], [3.661261, 8.032471, 17.704202], [2.075346, 6.012623, 0.036377], [5.244146, 9.030761, 1.015001], [3.661261, 7.010914, 2.022382], [3.662428, 0.014955, 3.047714], [5.178831, 8.029957, 3.961361], [2.73604, 7.013427, 13.298964], [4.252443, 5.007804, 12.385317], [4.25361, 8.032471, 11.359985], [2.670725, 6.012623, 10.352604], [1.086325, 4.020448, 9.37398], [4.25361, 7.010914, 8.366599], [2.668043, 5.025268, 7.341267], [2.73604, 8.029957, 6.42762], [3.957436, 5.995555, 5.19449], [5.541836, 4.037517, 14.532093], [6.763231, 2.003115, 15.765223], [6.831228, 5.007804, 16.67887], [5.245661, 3.022158, 17.704202], [3.659746, 1.002311, 0.036377], [6.828546, 4.020448, 1.015001], [5.245661, 2.000601, 2.022382], [5.246828, 5.025268, 3.047714], [6.763231, 3.019645, 3.961361], [4.32044, 2.003115, 13.298964], [5.836843, -0.002508, 12.385317], [5.83801, 3.022158, 11.359985], [4.255125, 1.002311, 10.352604], [2.670725, 9.030761, 9.37398], [5.83801, 2.000601, 8.366599], [4.252443, 0.014955, 7.341267], [4.32044, 3.019645, 6.42762], [5.541836, 0.985242, 5.19449], [7.126236, 9.047829, 14.532093], [8.347631, 7.013427, 15.765223], [8.415628, -0.002508, 16.67887], [6.830061, 8.032471, 17.704202], [5.244146, 6.012623, 0.036377], [8.412946, 9.030761, 1.015001], [6.830061, 7.010914, 2.022382], [6.831228, 0.014955, 3.047714], [8.347631, 8.029957, 3.961361], [5.90484, 7.013427, 13.298964], [7.421243, 5.007804, 12.385317], [7.42241, 8.032471, 11.359985], [5.839525, 6.012623, 10.352604], [4.255125, 4.020448, 9.37398], [7.42241, 7.010914, 8.366599], [5.836843, 5.025268, 7.341267], [5.90484, 8.029957, 6.42762], [7.126236, 5.995555, 5.19449], [8.710636, 4.037517, 14.532093], [0.425631, 2.003115, 15.765223], [0.493628, 5.007804, 16.67887], [8.414461, 3.022158, 17.704202], [6.828546, 1.002311, 0.036377], [0.490946, 4.020448, 1.015001], [8.414461, 2.000601, 2.022382], [8.415628, 5.025268, 3.047714], [0.425631, 3.019645, 3.961361], [7.48924, 2.003115, 13.298964], [9.005643, -0.002508, 12.385317], [9.00681, 3.022158, 11.359985], [7.423925, 1.002311, 10.352604], [5.839525, 9.030761, 9.37398], [9.00681, 2.000601, 8.366599], [7.421243, 0.014955, 7.341267], [7.48924, 3.019645, 6.42762], [8.710636, 0.985242, 5.19449], [0.788636, 9.047829, 14.532093], [2.010031, 7.013427, 15.765223], [2.078028, -0.002508, 16.67887], [0.492461, 8.032471, 17.704202], [8.412946, 6.012623, 0.036377], [2.075346, 9.030761, 1.015001], [0.492461, 7.010914, 2.022382], [0.493628, 0.014955, 3.047714], [2.010031, 8.029957, 3.961361], [9.07364, 7.013427, 13.298964], [1.083643, 5.007804, 12.385317], [1.08481, 8.032471, 11.359985], [9.008325, 6.012623, 10.352604], [7.423925, 4.020448, 9.37398], [1.08481, 7.010914, 8.366599], [9.005643, 5.025268, 7.341267], [9.07364, 8.029957, 6.42762], [0.788636, 5.995555, 5.19449]]}}, {"cell": "Σ5(310) tilt boundary with one Sn", "site": "in place of one W, 0.2 Å from site 2, 14 neighbours at 2.72–3.43 Å and the next at 4.16", "energy_from_the_grain_eV": -1.026, "k_mesh": [4, 3, 2], "energy_eV": -1118520.3342795996, "stress_GPa": [[4.8379, 0.0, -0.0046], [0.0, 2.871, 0.0], [-0.0046, 0.0, -0.7496]], "total_site_moment_bohr_magnetons": 0.0, "start_made_by": "relaxation in the learned potential PET-OMat", "start_angstrom": {"symbols": ["W", "W", "W", "W", "W", "W", "W", "W", "W", "W", "W", "W", "W", "W", "W", "W", "W", "W", "W", "W", "W", "W", "W", "W", "W", "W", "W", "W", "W", "W", "W", "W", "W", "W", "W", "W", "W", "W", "W", "W", "W", "W", "W", "W", "W", "W", "W", "W", "W", "W", "W", "W", "W", "W", "W", "W", "W", "W", "W", "W", "W", "W", "W", "W", "W", "W", "W", "W", "W", "W", "W", "Sn", "W", "W", "W", "W", "W", "W", "W", "W", "W", "W", "W", "W", "W", "W", "W", "W", "W", "W", "W", "W", "W", "W", "W", "W", "W", "W", "W", "W", "W", "W", "W", "W", "W", "W", "W", "W"], "cell": [[9.5064, 0.0, 0.0], [0.0, 10.020625, 0.0], [0.0, 0.0, 18.675206]], "positions": [[2.374177, 4.039161, 14.537868], [3.594994, 2.00402, 15.768853], [3.661699, 5.010103, 16.676997], [2.077477, 3.022237, 17.698345], [0.492393, 1.005244, 0.041107], [3.656041, 4.01987, 1.010768], [2.076912, 2.009149, 2.025534], [2.07189, 5.031216, 3.046778], [3.595529, 3.026544, 3.967062], [1.15336, 2.00402, 13.306884], [2.669633, -7.2e-05, 12.392449], [2.670876, 3.022237, 11.377392], [1.090056, 1.005453, 10.361497], [9.013527, 9.037679, 9.391967], [2.671441, 2.009149, 8.374997], [1.083241, 0.015598, 7.344912], [1.152825, 3.026544, 6.43347], [2.374177, 0.995801, 5.200265], [3.95784, 9.054412, 14.536956], [5.176342, 7.018463, 15.765757], [5.247014, 0.00081, 16.680552], [3.658969, 8.038306, 17.702623], [2.073834, 6.016813, 0.0362], [5.241226, 9.037679, 1.008565], [3.655379, 7.017231, 2.013762], [3.665113, 0.015598, 3.055618], [5.165602, 8.042621, 3.955936], [2.739369, 7.018051, 13.307441], [4.252685, 5.010073, 12.399036], [4.256504, 8.037523, 11.370031], [2.674519, 6.016813, 10.364332], [1.092312, 4.01987, 9.389764], [4.257612, 7.018983, 8.381957], [2.676464, 5.031216, 7.353752], [2.734827, 8.029936, 6.434681], [3.956476, 6.010247, 5.191156], [5.542047, 4.036249, 14.536668], [6.764399, 2.003566, 15.76872], [6.832274, 5.01143, 16.67233], [5.244695, 3.023527, 17.703314], [3.658297, 1.005453, 0.039035], [6.828136, 4.022072, 0.995196], [5.247232, 1.995484, 2.022578], [5.209414, 5.019526, 2.985435], [6.758894, 3.019896, 3.950632], [4.321063, 2.003429, 13.305465], [5.83761, 0.000709, 12.393333], [5.839981, 3.023561, 11.371595], [4.25596, 1.005244, 10.359424], [2.673688, 9.035286, 9.380123], [5.840925, 1.995822, 8.377362], [4.252508, 0.020803, 7.341253], [4.326318, 3.034444, 6.438836], [5.54076, 0.998847, 5.198729], [7.127377, 9.055133, 14.537868], [8.347099, 7.01927, 15.765859], [8.417144, 0.000709, 16.682403], [6.829479, 8.036438, 17.70557], [5.23941, 6.017742, 0.016638], [8.414572, 9.035325, 1.013467], [6.817885, 7.023625, 1.998015], [6.834041, 0.017172, 3.052532], [8.360555, 8.047849, 3.943738], [5.907655, 7.01927, 13.309878], [7.42248, 5.01143, 12.403407], [7.425274, 8.036438, 11.370167], [5.840325, 6.018096, 10.383588], [4.249884, 4.01836, 9.396858], [7.436868, 7.023625, 8.402516], [5.829353, 5.019808, 7.440942], [5.894199, 8.047849, 6.456794], [7.127377, 5.837109, 5.200265], [8.712707, 4.036249, 14.539069], [0.427291, 2.003429, 15.770273], [0.495669, 5.010073, 16.676701], [8.414772, 3.023561, 17.704142], [6.829362, 1.003783, 0.036847], [0.49847, 4.01836, 1.003673], [8.413828, 1.995822, 2.023169], [8.425401, 5.019808, 2.959589], [0.422036, 3.034444, 3.961695], [7.490355, 2.003566, 13.307018], [9.00774, 0.00081, 12.395185], [9.010058, 3.023527, 11.372423], [7.425391, 1.003783, 10.363684], [5.840181, 9.035325, 9.387064], [9.007521, 1.995484, 8.377953], [7.420713, 0.017172, 7.347998], [7.49586, 3.019896, 6.4499], [8.713994, 0.998847, 5.201802], [0.790514, 9.054412, 14.538781], [2.008985, 7.018051, 15.768297], [2.078721, -7.2e-05, 16.683288], [0.491849, 8.037523, 17.705706], [8.414428, 6.018096, 0.016944], [2.074665, 9.035286, 1.020409], [0.490742, 7.018983, 2.018574], [0.495846, 0.020803, 3.059278], [2.013527, 8.029936, 3.965851], [9.078412, 7.018463, 13.309981], [1.086655, 5.010103, 12.39874], [1.089384, 8.038306, 11.373113], [9.015343, 6.017742, 10.383894], [7.426617, 4.022072, 9.405336], [1.092974, 7.017231, 8.386768], [9.04534, 5.019526, 7.415096], [9.089152, 8.042621, 6.444596], [0.791878, 6.010247, 5.209375]]}, "relaxed_by_dft_angstrom": {"symbols": ["W", "W", "W", "W", "W", "W", "W", "W", "W", "W", "W", "W", "W", "W", "W", "W", "W", "W", "W", "W", "W", "W", "W", "W", "W", "W", "W", "W", "W", "W", "W", "W", "W", "W", "W", "W", "W", "W", "W", "W", "W", "W", "W", "W", "W", "W", "W", "W", "W", "W", "W", "W", "W", "W", "W", "W", "W", "W", "W", "W", "W", "W", "W", "W", "W", "W", "W", "W", "W", "W", "W", "Sn", "W", "W", "W", "W", "W", "W", "W", "W", "W", "W", "W", "W", "W", "W", "W", "W", "W", "W", "W", "W", "W", "W", "W", "W", "W", "W", "W", "W", "W", "W", "W", "W", "W", "W", "W", "W"], "cell": [[9.5064, 0.0, 0.0], [0.0, 10.020625, 0.0], [0.0, 0.0, 18.675206]], "positions": [[2.374177, 4.042259, 14.537869], [3.589873, 2.002455, 15.767882], [3.658075, 5.008367, 16.679336], [2.071824, 3.022201, 17.699642], [0.487477, 1.004323, 0.040795], [3.654221, 4.02273, 1.014648], [2.071352, 2.010469, 2.027787], [2.075604, 5.034124, 3.05535], [3.599053, 3.023411, 3.973124], [1.158481, 2.002455, 13.307855], [2.675998, -0.001215, 12.392151], [2.676529, 3.022201, 11.376095], [1.093791, 1.006528, 10.359141], [9.017728, 9.04073, 9.391796], [2.677002, 2.010469, 8.372744], [1.082098, 0.014215, 7.345381], [1.149301, 3.023411, 6.427407], [2.374177, 0.989033, 5.200266], [3.958296, 9.053388, 14.536334], [5.170988, 7.01835, 15.76562], [5.24186, -0.000854, 16.682926], [3.653693, 8.03707, 17.702382], [2.069364, 6.015736, 0.033305], [5.237026, 9.04073, 1.008735], [3.646306, 7.021008, 2.011029], [3.666256, 0.014215, 3.055151], [5.155745, 8.041023, 3.956903], [2.744417, 7.017753, 13.308203], [4.256445, 5.009902, 12.399521], [4.261629, 8.036655, 11.370875], [2.67899, 6.015736, 10.367227], [1.094133, 4.02273, 9.385883], [4.262582, 7.014841, 8.379], [2.67275, 5.034124, 7.345181], [2.743835, 8.035389, 6.435155], [3.945671, 6.010673, 5.18969], [5.542705, 4.036378, 14.535256], [6.757351, 2.002384, 15.767621], [6.828132, 5.010802, 16.670933], [5.239755, 3.022616, 17.702659], [3.654563, 1.006528, 0.04139], [6.82625, 4.020661, 0.992995], [5.244152, 1.998232, 2.02456], [5.218772, 5.029831, 2.99602], [6.760878, 3.015721, 3.951828], [4.326146, 2.003624, 13.306444], [5.842543, 0.000291, 12.3923], [5.845705, 3.023673, 11.375776], [4.260876, 1.004323, 10.359736], [2.678424, 9.035242, 9.380528], [5.843606, 2.000407, 8.378252], [4.257529, 0.020916, 7.344661], [4.324765, 3.03423, 6.44188], [5.535325, 1.000709, 5.193846], [7.127377, 9.05297, 14.537869], [8.340485, 7.020747, 15.765431], [8.412211, 0.000291, 16.683438], [6.824321, 8.036498, 17.705008], [5.235951, 6.018035, 0.018579], [8.41082, 9.036485, 1.01471], [6.80825, 7.024476, 2.001534], [6.835572, 0.016168, 3.058422], [8.360275, 8.039002, 3.943581], [5.914268, 7.020747, 13.310306], [7.426621, 5.010802, 12.404804], [7.430433, 8.036498, 11.370729], [5.845105, 6.018072, 10.38447], [4.251691, 4.017674, 9.400218], [7.446504, 7.024476, 8.398997], [5.831581, 5.01736, 7.443975], [5.894479, 8.039002, 6.45695], [7.127377, 5.83976, 5.200266], [8.712049, 4.036378, 14.540481], [0.422208, 2.003624, 15.769294], [0.491909, 5.009902, 16.676216], [8.409049, 3.023673, 17.699961], [6.824582, 1.004715, 0.038666], [0.496662, 4.017674, 1.000314], [8.411148, 2.000407, 2.022279], [8.423172, 5.01736, 2.956557], [0.423588, 3.03423, 3.958651], [7.497403, 2.002384, 13.308116], [9.012894, -0.000854, 12.392811], [9.014999, 3.022616, 11.373078], [7.430171, 1.004715, 10.361865], [5.843933, 9.036485, 9.385821], [9.010601, 1.998232, 8.375971], [7.419181, 0.016168, 7.342109], [7.493876, 3.015721, 6.448703], [8.719429, 1.000709, 5.206685], [0.790057, 9.053388, 14.539403], [2.003936, 7.017753, 15.767534], [2.072356, -0.001215, 16.683586], [0.486725, 8.036655, 17.704863], [8.409649, 6.018072, 0.016061], [2.06993, 9.035242, 1.020003], [0.485771, 7.014841, 2.021531], [0.490824, 0.020916, 3.05587], [2.004518, 8.035389, 3.965376], [9.083765, 7.01835, 13.310117], [1.090279, 5.008367, 12.396401], [1.094661, 8.03707, 11.373356], [9.018803, 6.018035, 10.381952], [7.428503, 4.020661, 9.407537], [1.102048, 7.021008, 8.389502], [9.035981, 5.029831, 7.404511], [9.099009, 8.041023, 6.443628], [0.802683, 6.010673, 5.210842]]}}, {"cell": "Σ5(310) tilt boundary with one Sn", "site": "in place of one W, 0.0 Å from site 1, with like sites only 2.57 Å apart, 13 neighbours at 2.63–3.52 Å and the next at 4.03", "energy_from_the_grain_eV": -0.917, "k_mesh": [4, 3, 2], "energy_eV": -1118520.2282570987, "stress_GPa": [[4.825, 0.0371, -0.142], [0.0371, 2.9075, 0.1857], [-0.142, 0.1857, -0.6345]], "total_site_moment_bohr_magnetons": 0.0, "start_made_by": "relaxation in the learned potential PET-OMat", "start_angstrom": {"symbols": ["W", "W", "W", "W", "W", "W", "W", "W", "W", "W", "W", "W", "W", "W", "W", "W", "W", "W", "W", "W", "W", "W", "W", "W", "W", "W", "W", "W", "W", "W", "W", "W", "W", "W", "W", "W", "W", "W", "W", "W", "W", "W", "W", "W", "W", "W", "W", "W", "W", "W", "W", "W", "W", "W", "W", "W", "W", "W", "W", "W", "W", "W", "W", "W", "W", "W", "W", "W", "W", "W", "W", "W", "W", "W", "W", "W", "W", "W", "W", "W", "W", "W", "W", "W", "W", "W", "W", "W", "W", "W", "W", "Sn", "W", "W", "W", "W", "W", "W", "W", "W", "W", "W", "W", "W", "W", "W", "W", "W"], "cell": [[9.5064, 0.0, 0.0], [0.0, 10.020625, 0.0], [0.0, 0.0, 18.675206]], "positions": [[2.372395, 4.003927, 14.554887], [3.613783, 1.986937, 15.775905], [3.716114, 4.955858, 16.716508], [2.093593, 3.003163, 17.718954], [0.505496, 1.002143, 0.049419], [3.67671, 4.010874, 1.033689], [2.088903, 1.997399, 2.035646], [2.088443, 5.026518, 3.045597], [3.603087, 3.02105, 3.970662], [1.129602, 2.012699, 13.297192], [2.650909, 0.020702, 12.373419], [2.654581, 3.035931, 11.357147], [1.073052, 1.010965, 10.349646], [8.992949, 9.038777, 9.368365], [2.659549, 2.006876, 8.368343], [1.074103, 0.019757, 7.341447], [1.142759, 3.023407, 6.43511], [2.375806, 0.990642, 5.203863], [3.978546, 9.10307, 14.505376], [5.21505, 7.011554, 15.799217], [5.267148, -0.007632, 16.697361], [3.715834, 8.044765, 17.7773], [2.095512, 6.01352, 0.034292], [5.266492, 9.028439, 1.037143], [3.675267, 7.002688, 2.045831], [3.672445, 0.014252, 3.062262], [5.189732, 8.029468, 3.967636], [2.700043, 7.027626, 13.188355], [4.231833, 5.02319, 12.388138], [4.236946, 8.040894, 11.350521], [2.656191, 6.014892, 10.333585], [1.073061, 4.026642, 9.376345], [4.244213, 7.016472, 8.367628], [2.658729, 5.028068, 7.339585], [2.729943, 8.034545, 6.432078], [3.960658, 5.998833, 5.204126], [5.543721, 4.048009, 14.53773], [6.777388, 2.000392, 15.772737], [6.849141, 5.002566, 16.688204], [5.269178, 3.010051, 17.71924], [3.674605, 1.003634, 0.053521], [6.845215, 4.013237, 1.02606], [5.258737, 1.995789, 2.035459], [5.257393, 5.022532, 3.06305], [6.774373, 3.021911, 3.968054], [4.297707, 2.013821, 13.30171], [5.819931, 0.008536, 12.39007], [5.823086, 3.031465, 11.363938], [4.243329, 1.009787, 10.352847], [2.658556, 9.039057, 9.367979], [5.827503, 2.007796, 8.369994], [4.244344, 0.020529, 7.342768], [4.31285, 3.025553, 6.435281], [5.545051, 0.992399, 5.203689], [7.125763, 9.058615, 14.532986], [8.361428, 7.009447, 15.77015], [8.430009, -0.007318, 16.689679], [6.854303, 8.024133, 17.715447], [5.265474, 6.001316, 0.058741], [8.42302, 9.028987, 1.033576], [6.84431, 7.005819, 2.032375], [6.842958, 0.016039, 3.071558], [8.358963, 8.027819, 3.966272], [5.879035, 7.023943, 13.306774], [7.401393, 5.019581, 12.396148], [7.40206, 8.040186, 11.358551], [5.825594, 6.019036, 10.355489], [4.24272, 4.027179, 9.377473], [7.411049, 7.016063, 8.367326], [5.828405, 5.030279, 7.346], [5.898689, 8.034332, 6.432435], [7.128684, 5.997266, 5.201937], [8.715972, 4.04168, 14.540721], [0.441008, 1.98369, 15.770962], [0.485745, 4.962636, 16.720501], [8.427927, 3.012648, 17.715852], [6.844585, 0.988456, 0.051242], [0.505119, 4.011351, 1.032796], [8.427457, 1.996218, 2.033393], [8.427636, 5.022558, 3.060392], [0.436106, 3.019734, 3.969696], [7.470492, 2.015137, 13.299036], [8.984438, 0.011401, 12.371289], [8.989034, 3.031618, 11.35998], [7.407878, 1.012066, 10.349682], [5.829457, 9.040703, 9.369959], [8.995342, 2.007114, 8.368288], [7.412253, 0.019788, 7.343992], [7.480827, 3.024288, 6.434579], [8.713206, 0.989693, 5.20154], [0.775235, 9.160088, 14.48215], [2.06592, 7.01789, 15.745375], [2.099055, -0.021963, 16.691918], [0.489579, 8.038766, 17.745897], [8.429788, 6.004575, 0.052799], [2.088286, 9.027762, 1.03698], [0.504323, 7.0051, 2.039553], [0.504235, 0.014299, 3.060046], [2.019074, 8.02756, 3.969016], [9.030908, 7.035591, 13.280852], [1.06104, 5.01537, 12.38623], [1.066249, 8.041162, 11.344247], [8.992216, 6.018167, 10.349349], [7.410379, 4.02733, 9.378695], [1.073687, 7.015269, 8.365269], [8.995544, 5.029195, 7.344454], [9.066738, 8.032893, 6.430519], [0.791731, 5.993933, 5.202923]]}, "relaxed_by_dft_angstrom": {"symbols": ["W", "W", "W", "W", "W", "W", "W", "W", "W", "W", "W", "W", "W", "W", "W", "W", "W", "W", "W", "W", "W", "W", "W", "W", "W", "W", "W", "W", "W", "W", "W", "W", "W", "W", "W", "W", "W", "W", "W", "W", "W", "W", "W", "W", "W", "W", "W", "W", "W", "W", "W", "W", "W", "W", "W", "W", "W", "W", "W", "W", "W", "W", "W", "W", "W", "W", "W", "W", "W", "W", "W", "W", "W", "W", "W", "W", "W", "W", "W", "W", "W", "W", "W", "W", "W", "W", "W", "W", "W", "W", "W", "Sn", "W", "W", "W", "W", "W", "W", "W", "W", "W", "W", "W", "W", "W", "W", "W", "W"], "cell": [[9.5064, 0.0, 0.0], [0.0, 10.020625, 0.0], [0.0, 0.0, 18.675206]], "positions": [[2.376339, 4.008941, 14.553823], [3.602065, 1.99086, 15.77356], [3.70116, 4.969288, 16.717718], [2.080465, 2.999995, 17.715923], [0.496839, 0.999134, 0.048474], [3.663448, 4.010611, 1.032816], [2.077794, 1.996433, 2.034956], [2.078964, 5.026209, 3.04159], [3.587764, 3.019415, 3.972395], [1.144482, 2.019789, 13.299462], [2.660056, 0.021918, 12.369365], [2.668556, 3.037345, 11.360403], [1.083677, 1.013357, 10.347432], [9.006363, 9.039061, 9.368716], [2.669229, 2.007985, 8.369008], [1.08223, 0.021377, 7.343471], [1.150431, 3.024528, 6.436393], [2.370841, 0.987327, 5.203884], [3.992983, 9.106983, 14.4937], [5.199554, 7.019032, 15.796647], [5.259822, -0.004087, 16.69792], [3.69867, 8.045071, 17.771411], [2.080036, 6.012375, 0.028192], [5.252616, 9.027008, 1.040041], [3.662527, 7.000961, 2.045421], [3.663784, 0.014446, 3.062222], [5.17473, 8.026525, 3.969777], [2.727701, 7.018299, 13.20509], [4.244557, 5.020563, 12.396572], [4.250861, 8.042491, 11.352198], [2.66888, 6.01903, 10.340348], [1.085528, 4.028834, 9.376962], [4.255136, 7.018895, 8.367954], [2.665191, 5.029819, 7.341994], [2.741064, 8.034415, 6.431199], [3.956658, 5.993537, 5.200431], [5.548139, 4.030349, 14.534321], [6.771176, 1.995508, 15.775205], [6.834325, 5.003274, 16.686763], [5.254457, 3.012848, 17.716027], [3.663839, 1.000326, 0.04974], [6.832099, 4.011896, 1.02569], [5.247589, 1.995721, 2.035542], [5.248126, 5.019053, 3.063099], [6.765742, 3.020445, 3.965844], [4.31483, 2.009444, 13.303094], [5.833397, 0.008973, 12.386546], [5.836409, 3.032274, 11.367085], [4.252425, 1.011132, 10.352244], [2.66821, 9.0404, 9.369272], [5.836868, 2.01005, 8.368966], [4.253726, 0.022661, 7.341819], [4.318042, 3.028051, 6.434869], [5.538733, 0.998443, 5.20325], [7.133613, 9.065551, 14.529513], [8.337961, 7.003721, 15.770794], [8.419559, -0.007304, 16.692283], [6.839686, 8.023894, 17.715296], [5.256706, 6.001734, 0.060626], [8.410613, 9.029284, 1.036809], [6.83251, 7.004441, 2.034406], [6.834769, 0.012083, 3.073521], [8.352495, 8.022684, 3.967216], [5.903827, 7.026368, 13.305908], [7.414482, 5.019085, 12.395506], [7.414263, 8.041293, 11.358841], [5.837837, 6.019635, 10.354315], [4.253065, 4.030369, 9.379682], [7.422733, 7.018748, 8.36505], [5.832943, 5.031901, 7.345568], [5.91136, 8.034944, 6.42803], [7.12547, 5.991962, 5.201945], [8.72638, 4.04167, 14.53534], [0.434499, 1.984454, 15.774449], [0.469813, 4.956723, 16.724207], [8.414257, 3.01007, 17.71989], [6.834403, 0.987757, 0.053057], [0.49358, 4.008943, 1.036302], [8.417882, 1.994823, 2.03603], [8.417948, 5.019596, 3.059358], [0.426765, 3.017327, 3.97436], [7.489922, 2.013384, 13.301904], [8.997013, 0.017173, 12.366144], [9.004423, 3.036617, 11.361129], [7.418439, 1.013699, 10.345889], [5.840719, 9.041888, 9.36915], [9.005115, 2.009348, 8.367716], [7.421602, 0.021982, 7.344696], [7.485693, 3.023244, 6.433242], [8.708223, 0.988137, 5.199887], [0.774224, 9.155143, 14.468056], [2.049342, 7.015497, 15.742836], [2.091938, -0.028173, 16.692619], [0.473802, 8.035474, 17.748527], [8.41253, 6.002214, 0.05395], [2.076275, 9.029079, 1.039651], [0.493313, 7.002844, 2.042992], [0.495858, 0.012899, 3.06035], [2.011657, 8.025562, 3.973618], [9.0352, 7.043033, 13.282763], [1.065873, 5.016688, 12.386704], [1.082891, 8.042266, 11.349762], [9.003561, 6.02036, 10.34922], [7.4221, 4.0307, 9.37882], [1.084561, 7.015017, 8.36473], [9.001681, 5.031153, 7.342611], [9.080441, 8.035551, 6.426338], [0.788963, 5.991305, 5.199552]]}}, {"cell": "Σ5(310) tilt boundary with one Sn", "site": "in place of one W, 0.1 Å from site 3, 13 neighbours at 2.75–3.22 Å and the next at 4.03", "energy_from_the_grain_eV": -0.447, "k_mesh": [4, 3, 2], "energy_eV": -1118519.7611465878, "stress_GPa": [[4.7416, -0.0467, 0.1024], [-0.0467, 2.7155, 0.0153], [0.1024, 0.0153, -0.5126]], "total_site_moment_bohr_magnetons": 0.0, "start_made_by": "relaxation in the learned potential PET-OMat", "start_angstrom": {"symbols": ["W", "W", "W", "W", "W", "W", "W", "W", "W", "W", "W", "W", "W", "W", "W", "W", "W", "W", "W", "W", "W", "W", "W", "W", "W", "W", "W", "W", "W", "W", "W", "W", "W", "W", "W", "W", "W", "W", "W", "W", "W", "W", "W", "W", "W", "W", "W", "W", "W", "W", "W", "W", "W", "W", "W", "W", "W", "W", "W", "W", "W", "Sn", "W", "W", "W", "W", "W", "W", "W", "W", "W", "W", "W", "W", "W", "W", "W", "W", "W", "W", "W", "W", "W", "W", "W", "W", "W", "W", "W", "W", "W", "W", "W", "W", "W", "W", "W", "W", "W", "W", "W", "W", "W", "W", "W", "W", "W", "W"], "cell": [[9.5064, 0.0, 0.0], [0.0, 10.020625, 0.0], [0.0, 0.0, 18.675206]], "positions": [[2.373715, 4.041797, 14.534813], [3.598224, 2.008691, 15.765394], [3.666262, 5.013659, 16.678553], [2.082386, 3.026214, 17.703125], [0.500472, 1.006023, 0.030012], [3.662668, 4.024521, 1.01222], [2.085899, 2.004877, 2.022132], [2.08523, 5.024154, 3.047657], [3.601796, 3.016609, 3.966318], [1.149166, 2.005644, 13.301596], [2.665287, 0.000868, 12.392652], [2.666385, 3.025564, 11.368387], [1.081477, 1.004902, 10.362042], [9.005394, 9.033829, 9.38135], [2.66183, 2.003865, 8.383528], [1.083661, 0.017927, 7.354053], [1.152534, 3.024808, 6.434175], [2.382416, 0.978991, 5.203428], [3.958004, 9.049124, 14.537191], [5.1835, 7.018778, 15.767692], [5.250526, 0.003722, 16.673452], [3.663857, 8.036702, 17.704278], [2.080046, 6.023131, 0.029947], [5.225052, 9.016772, 0.99143], [3.659813, 7.006348, 2.018969], [3.666031, 0.011185, 3.046583], [5.109417, 7.971696, 3.986272], [2.733314, 7.01554, 13.300182], [4.250249, 5.011089, 12.392283], [4.252088, 8.035472, 11.366421], [2.667662, 6.015885, 10.362536], [1.082112, 4.023788, 9.384007], [4.251794, 7.015304, 8.373822], [2.65782, 5.031188, 7.365202], [2.736193, 8.028799, 6.429612], [3.951953, 5.967768, 5.209099], [5.543422, 4.040704, 14.53415], [6.768876, 2.005289, 15.77437], [6.834899, 5.01213, 16.675865], [5.249491, 3.029665, 17.694624], [3.661325, 1.006527, 0.031789], [6.832968, 4.037311, 1.009811], [5.225386, 2.036916, 1.996344], [5.255345, 5.019424, 3.053422], [6.780755, 3.014818, 3.946284], [4.318392, 2.004841, 13.302727], [5.834822, 0.000928, 12.391578], [5.83638, 3.025758, 11.36928], [4.252529, 1.004376, 10.362528], [2.66522, 9.030151, 9.387511], [5.833809, 2.004721, 8.383031], [4.244822, 0.01878, 7.361584], [4.304815, 3.026026, 6.444969], [5.507062, 1.017751, 5.30721], [7.126366, 9.051675, 14.535411], [8.3505, 7.019139, 15.767241], [8.419439, 0.003649, 16.672253], [6.833806, 8.036925, 17.702744], [5.248919, 6.010217, 0.033716], [8.437933, 9.019282, 0.988739], [6.826636, 7.021922, 2.028619], [6.854936, 0.049519, 3.13209], [8.38714, 7.961291, 3.986031], [5.902395, 7.016122, 13.302443], [7.418131, 5.012286, 12.391351], [7.420437, 8.035943, 11.366472], [5.837284, 6.015527, 10.361031], [4.25249, 4.024201, 9.386409], [7.421937, 7.014286, 8.374088], [5.831774, 5.027033, 7.355332], [5.906249, 8.025484, 6.43507], [7.129951, 5.971004, 5.198175], [8.711142, 4.042478, 14.533797], [0.429673, 2.009338, 15.764662], [0.49758, 5.013712, 16.678513], [8.419647, 3.031067, 17.691264], [6.833744, 1.001942, 0.047925], [0.499511, 4.025591, 1.009381], [8.456917, 2.053235, 1.985932], [8.424065, 5.026988, 3.04773], [0.440904, 3.023503, 3.958737], [7.487121, 2.00562, 13.303586], [9.00235, 0.001312, 12.391359], [9.003259, 3.02578, 11.368298], [7.421145, 1.005122, 10.357735], [5.836629, 9.03172, 9.383618], [9.001848, 2.006856, 8.377984], [7.419537, 0.017134, 7.350797], [7.480848, 3.028097, 6.43794], [8.782912, 1.026461, 5.272362], [0.787968, 9.051662, 14.536396], [2.012167, 7.015965, 15.757735], [2.081964, 0.000298, 16.679443], [0.498517, 8.036199, 17.70212], [8.416213, 6.012293, 0.033026], [2.077385, 9.033918, 1.014547], [0.497515, 7.006387, 2.018323], [0.490737, 0.015049, 3.053375], [2.010605, 8.029346, 3.96072], [9.070736, 7.016483, 13.30244], [1.080298, 5.0119, 12.391358], [1.081554, 8.036066, 11.366263], [9.00494, 6.015759, 10.360037], [7.420815, 4.022912, 9.383486], [1.083878, 7.015052, 8.374805], [9.002215, 5.026723, 7.351317], [9.075379, 8.02867, 6.432807], [0.801303, 5.984965, 5.20348]]}, "relaxed_by_dft_angstrom": {"symbols": ["W", "W", "W", "W", "W", "W", "W", "W", "W", "W", "W", "W", "W", "W", "W", "W", "W", "W", "W", "W", "W", "W", "W", "W", "W", "W", "W", "W", "W", "W", "W", "W", "W", "W", "W", "W", "W", "W", "W", "W", "W", "W", "W", "W", "W", "W", "W", "W", "W", "W", "W", "W", "W", "W", "W", "W", "W", "W", "W", "W", "W", "Sn", "W", "W", "W", "W", "W", "W", "W", "W", "W", "W", "W", "W", "W", "W", "W", "W", "W", "W", "W", "W", "W", "W", "W", "W", "W", "W", "W", "W", "W", "W", "W", "W", "W", "W", "W", "W", "W", "W", "W", "W", "W", "W", "W", "W", "W", "W"], "cell": [[9.5064, 0.0, 0.0], [0.0, 10.020625, 0.0], [0.0, 0.0, 18.675206]], "positions": [[2.372403, 4.042411, 14.532742], [3.595768, 2.008125, 15.766106], [3.662415, 5.012954, 16.678406], [2.079208, 3.029381, 17.701279], [0.500834, 1.008932, 0.026409], [3.656479, 4.029767, 1.009647], [2.079913, 2.005102, 2.023929], [2.081939, 5.024021, 3.045436], [3.591139, 3.019305, 3.97211], [1.153181, 2.005669, 13.301761], [2.66845, 0.000153, 12.393429], [2.667869, 3.023989, 11.370322], [1.083773, 1.004793, 10.361717], [9.004632, 9.035074, 9.377757], [2.665778, 2.005092, 8.382137], [1.080201, 0.019996, 7.354259], [1.161209, 3.023967, 6.435445], [2.378717, 0.978464, 5.203352], [3.956709, 9.043595, 14.536554], [5.178156, 7.013965, 15.769056], [5.246937, 0.004641, 16.670346], [3.655286, 8.036326, 17.697622], [2.07928, 6.026043, 0.028574], [5.216705, 9.019122, 0.983147], [3.660188, 7.006057, 2.025841], [3.676744, 0.015484, 3.049531], [5.130904, 7.977093, 3.989493], [2.736308, 7.014978, 13.301801], [4.253291, 5.008983, 12.393122], [4.254312, 8.034977, 11.366138], [2.666807, 6.014246, 10.36442], [1.084491, 4.022588, 9.383807], [4.251512, 7.012367, 8.378506], [2.6637, 5.02862, 7.361178], [2.732538, 8.026432, 6.433731], [3.953479, 5.981504, 5.211348], [5.542888, 4.039098, 14.533346], [6.764455, 2.001983, 15.774382], [6.831305, 5.011442, 16.675885], [5.247985, 3.03028, 17.693473], [3.655935, 1.009644, 0.029079], [6.831281, 4.043117, 1.009861], [5.213192, 2.044528, 1.992419], [5.255106, 5.018707, 3.055644], [6.790576, 3.011507, 3.941362], [4.322015, 2.00341, 13.304965], [5.837387, -0.001638, 12.391286], [5.838622, 3.023197, 11.371225], [4.254539, 1.003145, 10.361415], [2.666954, 9.030981, 9.387316], [5.836329, 2.002766, 8.383177], [4.242247, 0.01617, 7.358333], [4.311602, 3.025439, 6.446072], [5.512731, 1.012175, 5.308627], [7.126834, 9.051241, 14.530395], [8.343047, 7.019555, 15.765613], [8.414369, 0.00434, 16.669376], [6.829076, 8.035769, 17.698643], [5.24661, 6.014628, 0.035853], [8.446974, 9.019106, 0.982305], [6.823989, 7.030913, 2.027391], [6.865382, 0.045266, 3.115686], [8.396746, 7.9589, 3.988043], [5.905151, 7.016581, 13.305536], [7.422053, 5.011375, 12.393285], [7.422923, 8.034655, 11.366553], [5.838174, 6.014547, 10.363247], [4.254048, 4.021101, 9.387044], [7.425798, 7.011952, 8.376927], [5.83409, 5.026847, 7.363181], [5.892385, 8.011117, 6.447433], [7.136252, 5.962732, 5.207517], [8.70822, 4.04252, 14.534376], [0.423945, 2.008664, 15.76543], [0.492999, 5.014274, 16.678978], [8.415452, 3.031411, 17.688289], [6.833246, 1.002913, 0.051899], [0.498397, 4.028547, 1.006668], [8.451412, 2.06032, 1.980495], [8.420559, 5.03033, 3.046078], [0.437401, 3.025846, 3.965137], [7.49202, 2.004902, 13.302946], [9.005724, 0.000225, 12.388123], [9.005361, 3.024259, 11.369207], [7.423077, 1.004389, 10.356215], [5.838696, 9.031618, 9.382288], [9.003634, 2.007812, 8.376141], [7.412394, 0.013698, 7.341128], [7.47524, 3.038223, 6.439826], [8.788042, 1.019729, 5.272512], [0.785188, 9.055067, 14.535938], [2.004615, 7.015695, 15.754204], [2.078915, 0.003029, 16.679966], [0.497278, 8.036792, 17.698139], [8.413804, 6.013788, 0.03192], [2.079545, 9.039254, 1.018926], [0.500432, 7.002551, 2.022136], [0.488723, 0.011616, 3.055191], [2.016819, 8.021104, 3.962469], [9.075725, 7.019094, 13.305165], [1.082379, 5.010167, 12.39195], [1.083408, 8.035611, 11.366182], [9.006418, 6.015508, 10.361043], [7.423851, 4.022067, 9.385677], [1.085564, 7.011227, 8.377504], [9.004281, 5.027358, 7.351798], [9.074829, 8.033399, 6.433878], [0.796, 5.988661, 5.207829]]}}, {"cell": "clean Σ5(210) tilt boundary", "k_mesh": [4, 5, 2], "energy_eV": -873348.3189772194, "stress_GPa": [[3.3706, -0.0, -0.0], [-0.0, 5.5311, -0.2072], [-0.0, -0.2072, -0.4242]], "total_site_moment_bohr_magnetons": 0.0, "start_made_by": "relaxation in the learned potential PET-OMat", "start_angstrom": {"symbols": ["W", "W", "W", "W", "W", "W", "W", "W", "W", "W", "W", "W", "W", "W", "W", "W", "W", "W", "W", "W", "W", "W", "W", "W", "W", "W", "W", "W", "W", "W", "W", "W", "W", "W", "W", "W", "W", "W", "W", "W", "W", "W", "W", "W", "W", "W", "W", "W", "W", "W", "W", "W", "W", "W", "W", "W", "W", "W", "W", "W", "W", "W", "W", "W", "W", "W", "W", "W", "W", "W", "W", "W", "W", "W", "W", "W", "W", "W", "W", "W", "W", "W", "W", "W"], "cell": [[9.5064, 0.0, 0.0], [0.0, 7.085652, -0.0], [0.0, 3.306638, 20.520443]], "positions": [[3.970209, 3.600212, 15.519647], [0.779628, 8.123897, 16.835357], [2.358479, 5.814654, 17.08991], [0.761426, 3.705088, 18.057112], [2.355851, 8.637612, 18.879548], [0.770476, 6.485884, 19.421484], [2.352271, 4.395196, 20.117152], [0.767871, 5.997324, 0.43363], [2.354876, 3.906635, 1.129298], [0.771451, 1.754907, 1.671234], [2.345826, 6.687431, 2.49367], [0.774079, 4.577866, 3.460872], [2.364028, 2.268622, 3.715425], [8.723409, 6.792307, 5.031135], [2.373225, 8.440734, 14.781387], [0.788469, 6.260238, 14.281491], [2.377151, 4.167662, 13.43645], [0.790632, 9.103131, 12.713477], [2.374877, 6.957608, 12.073892], [0.790309, 4.85036, 11.343354], [2.374733, 2.725587, 10.60598], [0.790333, 7.666932, 9.944802], [2.374709, 5.542159, 9.207428], [0.790477, 3.434911, 8.47689], [2.375032, 1.289388, 7.837305], [0.792751, 6.224857, 7.114332], [2.372869, 4.132281, 6.269291], [0.788825, 1.951785, 5.769395], [7.139009, 3.600212, 15.519647], [3.948428, 8.123897, 16.835357], [5.527279, 5.814654, 17.08991], [3.930226, 3.705088, 18.057112], [5.524651, 8.637612, 18.879548], [3.939276, 6.485884, 19.421484], [5.521071, 4.395196, 20.117152], [3.936671, 5.997324, 0.43363], [5.523676, 3.906635, 1.129298], [3.940251, 1.754907, 1.671234], [5.514626, 6.687431, 2.49367], [3.942879, 4.577866, 3.460872], [5.532828, 2.268622, 3.715425], [2.385809, 6.792307, 5.031135], [5.542025, 8.440734, 14.781387], [3.957269, 6.260238, 14.281491], [5.545951, 4.167662, 13.43645], [3.959432, 9.103131, 12.713477], [5.543677, 6.957608, 12.073892], [3.959109, 4.85036, 11.343354], [5.543533, 2.725587, 10.60598], [3.959133, 7.666932, 9.944802], [5.543509, 5.542159, 9.207428], [3.959277, 3.434911, 8.47689], [5.543832, 1.289388, 7.837305], [3.961551, 6.224857, 7.114332], [5.541669, 4.132281, 6.269291], [3.957625, 1.951785, 5.769395], [0.801409, 3.600212, 15.519647], [7.117228, 8.123897, 16.835357], [8.696079, 5.814654, 17.08991], [7.099026, 3.705088, 18.057112], [8.693451, 8.637612, 18.879548], [7.108076, 6.485884, 19.421484], [8.689871, 4.395196, 20.117152], [7.105471, 5.997324, 0.43363], [8.692476, 3.906635, 1.129298], [7.109051, 1.754907, 1.671234], [8.683426, 6.687431, 2.49367], [7.111679, 4.577866, 3.460872], [8.701628, 2.268622, 3.715425], [5.554609, 6.792307, 5.031135], [8.710825, 8.440734, 14.781387], [7.126069, 6.260238, 14.281491], [8.714751, 4.167662, 13.43645], [7.128232, 9.103131, 12.713477], [8.712477, 6.957608, 12.073892], [7.127909, 4.85036, 11.343354], [8.712333, 2.725587, 10.60598], [7.127933, 7.666932, 9.944802], [8.712309, 5.542159, 9.207428], [7.128077, 3.434911, 8.47689], [8.712632, 1.289388, 7.837305], [7.130351, 6.224857, 7.114332], [8.710469, 4.132281, 6.269291], [7.126425, 1.951785, 5.769395]]}, "relaxed_by_dft_angstrom": {"symbols": ["W", "W", "W", "W", "W", "W", "W", "W", "W", "W", "W", "W", "W", "W", "W", "W", "W", "W", "W", "W", "W", "W", "W", "W", "W", "W", "W", "W", "W", "W", "W", "W", "W", "W", "W", "W", "W", "W", "W", "W", "W", "W", "W", "W", "W", "W", "W", "W", "W", "W", "W", "W", "W", "W", "W", "W", "W", "W", "W", "W", "W", "W", "W", "W", "W", "W", "W", "W", "W", "W", "W", "W", "W", "W", "W", "W", "W", "W", "W", "W", "W", "W", "W", "W"], "cell": [[9.5064, 0.0, 0.0], [0.0, 7.085652, 0.0], [0.0, 3.306638, 20.520443]], "positions": [[3.996915, 3.588903, 15.539296], [0.775267, 8.171619, 16.817255], [2.34788, 5.810677, 17.122332], [0.736823, 3.701571, 18.064305], [2.341086, 8.6205, 18.886133], [0.757346, 6.487982, 19.422564], [2.335511, 4.38627, 20.125752], [0.751111, 6.006249, 0.42503], [2.341746, 3.904537, 1.128218], [0.756686, 1.772019, 1.664649], [2.321223, 6.690948, 2.486477], [0.76348, 4.581842, 3.42845], [2.359667, 2.2209, 3.733527], [8.750115, 6.803617, 5.011486], [2.380183, 8.383916, 14.762069], [0.794782, 6.221426, 14.262288], [2.389247, 4.145923, 13.441897], [0.799712, 9.100869, 12.711982], [2.382005, 6.95183, 12.055969], [0.797826, 4.84338, 11.342468], [2.383155, 2.723658, 10.603787], [0.798755, 7.668861, 9.946995], [2.382226, 5.549139, 9.208314], [0.797605, 3.440689, 8.494813], [2.384112, 1.29165, 7.8388], [0.804847, 6.246596, 7.108885], [2.379182, 4.171093, 6.288494], [0.795783, 2.008603, 5.788713], [7.165715, 3.588903, 15.539296], [3.944067, 8.171619, 16.817255], [5.51668, 5.810677, 17.122332], [3.905623, 3.701571, 18.064305], [5.509886, 8.6205, 18.886133], [3.926146, 6.487982, 19.422564], [5.504311, 4.38627, 20.125752], [3.919911, 6.006249, 0.42503], [5.510546, 3.904537, 1.128218], [3.925486, 1.772019, 1.664649], [5.490023, 6.690948, 2.486477], [3.93228, 4.581842, 3.42845], [5.528467, 2.2209, 3.733527], [2.412515, 6.803617, 5.011486], [5.548983, 8.383916, 14.762069], [3.963582, 6.221426, 14.262288], [5.558047, 4.145923, 13.441897], [3.968512, 9.100869, 12.711982], [5.550805, 6.95183, 12.055969], [3.966626, 4.84338, 11.342468], [5.551955, 2.723658, 10.603787], [3.967555, 7.668861, 9.946995], [5.551026, 5.549139, 9.208314], [3.966405, 3.440689, 8.494813], [5.552912, 1.29165, 7.8388], [3.973647, 6.246596, 7.108885], [5.547982, 4.171093, 6.288494], [3.964583, 2.008603, 5.788713], [0.828115, 3.588903, 15.539296], [7.112867, 8.171619, 16.817255], [8.68548, 5.810677, 17.122332], [7.074423, 3.701571, 18.064305], [8.678686, 8.6205, 18.886133], [7.094946, 6.487982, 19.422564], [8.673111, 4.38627, 20.125752], [7.088711, 6.006249, 0.42503], [8.679346, 3.904537, 1.128218], [7.094286, 1.772019, 1.664649], [8.658823, 6.690948, 2.486477], [7.10108, 4.581842, 3.42845], [8.697267, 2.2209, 3.733527], [5.581315, 6.803617, 5.011486], [8.717783, 8.383916, 14.762069], [7.132382, 6.221426, 14.262288], [8.726847, 4.145923, 13.441897], [7.137312, 9.100869, 12.711982], [8.719605, 6.95183, 12.055969], [7.135426, 4.84338, 11.342468], [8.720755, 2.723658, 10.603787], [7.136355, 7.668861, 9.946995], [8.719826, 5.549139, 9.208314], [7.135205, 3.440689, 8.494813], [8.721712, 1.29165, 7.8388], [7.142447, 6.246596, 7.108885], [8.716782, 4.171093, 6.288494], [7.133383, 2.008603, 5.788713]]}}, {"cell": "Σ5(210) tilt boundary with one Sn", "site": "in place of one W, 0.1 Å from site 1, 12 neighbours at 2.65–3.31 Å and the next at 3.98", "energy_from_the_grain_eV": -1.823, "k_mesh": [4, 5, 2], "energy_eV": -868989.7547700853, "stress_GPa": [[2.6549, 0.0054, -0.1393], [0.0054, 4.6875, -0.4333], [-0.1393, -0.4333, -1.9802]], "total_site_moment_bohr_magnetons": 0.0, "start_made_by": "relaxation in the learned potential PET-OMat", "start_angstrom": {"symbols": ["W", "W", "W", "W", "W", "W", "W", "W", "W", "W", "W", "W", "W", "W", "W", "W", "W", "W", "W", "W", "W", "W", "W", "W", "W", "W", "W", "W", "Sn", "W", "W", "W", "W", "W", "W", "W", "W", "W", "W", "W", "W", "W", "W", "W", "W", "W", "W", "W", "W", "W", "W", "W", "W", "W", "W", "W", "W", "W", "W", "W", "W", "W", "W", "W", "W", "W", "W", "W", "W", "W", "W", "W", "W", "W", "W", "W", "W", "W", "W", "W", "W", "W", "W", "W"], "cell": [[9.5064, 0.0, 0.0], [0.0, 7.085652, 0.0], [0.0, 3.306638, 20.520443]], "positions": [[3.903828, 3.574137, 15.524469], [0.770248, 8.180808, 16.821156], [2.358793, 5.804784, 17.123517], [0.754288, 3.716646, 18.074007], [2.354618, 8.635258, 18.887867], [0.772266, 6.50478, 19.435528], [2.352607, 4.402766, 20.137613], [0.769779, 6.020399, 0.435063], [2.356251, 3.92263, 1.142319], [0.777763, 1.791089, 1.685466], [2.344733, 6.709759, 2.491423], [0.775867, 4.605771, 3.451023], [2.365047, 2.242654, 3.744645], [8.726846, 6.81479, 5.01821], [2.376404, 8.352446, 14.75763], [0.7856, 6.208128, 14.260385], [2.381548, 4.130006, 13.416478], [0.796362, 9.083908, 12.6975], [2.376569, 6.936827, 12.049023], [0.797675, 4.833907, 11.326627], [2.377865, 2.708004, 10.59608], [0.795034, 7.655171, 9.933919], [2.376956, 5.538763, 9.194066], [0.792791, 3.43143, 8.489986], [2.378526, 1.281753, 7.83542], [0.797326, 6.234738, 7.097769], [2.375751, 4.166127, 6.288978], [0.792034, 2.00241, 5.79278], [7.149385, 3.655048, 15.622809], [3.959845, 8.180808, 16.821156], [5.51222, 5.847266, 17.199464], [3.935177, 3.716646, 18.074007], [5.522182, 8.633093, 18.901132], [3.940235, 6.50478, 19.435528], [5.517282, 4.39935, 20.168555], [3.935434, 6.020399, 0.435063], [5.521743, 3.920895, 1.15112], [3.931473, 1.791089, 1.685466], [5.505701, 6.7103, 2.497637], [3.941718, 4.605771, 3.451023], [5.529142, 2.243081, 3.747711], [2.396185, 6.816792, 5.012685], [5.538579, 8.361365, 14.740909], [3.965901, 6.208128, 14.260385], [5.531669, 4.13084, 13.409479], [3.960689, 9.083908, 12.6975], [5.544257, 6.938272, 12.035456], [3.956236, 4.833907, 11.326627], [5.543785, 2.711103, 10.590103], [3.960695, 7.655171, 9.933919], [5.546127, 5.538002, 9.200943], [3.960346, 3.43143, 8.489986], [5.547124, 1.281034, 7.834519], [3.965769, 6.234738, 7.097769], [5.544406, 4.1666, 6.291069], [3.960773, 2.00241, 5.79278], [0.888541, 3.574137, 15.524469], [7.118247, 8.10474, 16.813812], [8.711766, 5.847266, 17.199464], [7.097933, 3.682768, 18.245601], [8.693453, 8.633093, 18.901132], [7.109451, 6.51344, 19.472225], [8.694331, 4.39935, 20.168555], [7.105807, 6.013586, 0.463733], [8.697158, 3.920895, 1.15112], [7.107818, 1.787161, 1.698381], [8.690164, 6.7103, 2.497637], [7.111993, 4.600014, 3.465699], [8.707352, 2.243081, 3.747711], [5.571924, 6.81479, 5.01821], [8.720628, 8.361365, 14.740909], [7.128951, 6.224457, 14.184429], [8.737826, 4.13084, 13.409479], [7.131726, 9.08958, 12.696772], [8.71528, 6.938272, 12.035456], [7.130156, 4.822818, 11.322397], [8.718344, 2.711103, 10.590103], [7.131065, 7.660433, 9.94306], [8.714184, 5.538002, 9.200943], [7.129769, 3.429205, 8.488523], [8.716328, 1.281034, 7.834519], [7.134748, 6.23654, 7.105082], [8.713495, 4.1666, 6.291069], [7.129604, 2.004485, 5.790491]]}, "relaxed_by_dft_angstrom": {"symbols": ["W", "W", "W", "W", "W", "W", "W", "W", "W", "W", "W", "W", "W", "W", "W", "W", "W", "W", "W", "W", "W", "W", "W", "W", "W", "W", "W", "W", "Sn", "W", "W", "W", "W", "W", "W", "W", "W", "W", "W", "W", "W", "W", "W", "W", "W", "W", "W", "W", "W", "W", "W", "W", "W", "W", "W", "W", "W", "W", "W", "W", "W", "W", "W", "W", "W", "W", "W", "W", "W", "W", "W", "W", "W", "W", "W", "W", "W", "W", "W", "W", "W", "W", "W", "W"], "cell": [[9.5064, 0.0, 0.0], [0.0, 7.085652, 0.0], [0.0, 3.306638, 20.520443]], "positions": [[3.892842, 3.567718, 15.504233], [0.761517, 8.164871, 16.826494], [2.350323, 5.807232, 17.147229], [0.742634, 3.704034, 18.082902], [2.342989, 8.636155, 18.892957], [0.759899, 6.50256, 19.43968], [2.337858, 4.396244, 20.145636], [0.754388, 6.011536, 0.440285], [2.342038, 3.916595, 1.146043], [0.763294, 1.778805, 1.686147], [2.315421, 6.696104, 2.505629], [0.765153, 4.586215, 3.448703], [2.36201, 2.238284, 3.740911], [8.778499, 6.815479, 5.015447], [2.381618, 8.367225, 14.754836], [0.791457, 6.212757, 14.26718], [2.387597, 4.141268, 13.396216], [0.809016, 9.086435, 12.698269], [2.383857, 6.948253, 12.0434], [0.801529, 4.841521, 11.32341], [2.385634, 2.717356, 10.588938], [0.802791, 7.664359, 9.933766], [2.385003, 5.548826, 9.194111], [0.800408, 3.442708, 8.487291], [2.388772, 1.290377, 7.838944], [0.813742, 6.2451, 7.104142], [2.384032, 4.168595, 6.290866], [0.802016, 2.009992, 5.796339], [7.142296, 3.61759, 15.599407], [3.958981, 8.172577, 16.826367], [5.492853, 5.845146, 17.189131], [3.911538, 3.705545, 18.062487], [5.51637, 8.640363, 18.902585], [3.926648, 6.501916, 19.434325], [5.504972, 4.400873, 20.157186], [3.916255, 6.013705, 0.436692], [5.506005, 3.914069, 1.150463], [3.918044, 1.780338, 1.68413], [5.479874, 6.698643, 2.500446], [3.93308, 4.588064, 3.449733], [5.526054, 2.231849, 3.750142], [2.421821, 6.818353, 5.02238], [5.5354, 8.380553, 14.742065], [3.970041, 6.217602, 14.261559], [5.536124, 4.141885, 13.393114], [3.960268, 9.085083, 12.692939], [5.55668, 6.942904, 12.0408], [3.967765, 4.84156, 11.321819], [5.553984, 2.716249, 10.588654], [3.970019, 7.66335, 9.93091], [5.556308, 5.54868, 9.196957], [3.971135, 3.442656, 8.48646], [5.557885, 1.29133, 7.834239], [3.979499, 6.243815, 7.099537], [5.55417, 4.174162, 6.283526], [3.968771, 2.008131, 5.796002], [0.941032, 3.564621, 15.531199], [7.113779, 8.042651, 16.828054], [8.708311, 5.846152, 17.192444], [7.091027, 3.664746, 18.244556], [8.678024, 8.637132, 18.901716], [7.096206, 6.504252, 19.472952], [8.675611, 4.399054, 20.160418], [7.088086, 6.007779, 0.473952], [8.683066, 3.912461, 1.150726], [7.09359, 1.781547, 1.700027], [8.653007, 6.696238, 2.503093], [7.102433, 4.583506, 3.477334], [8.703672, 2.231171, 3.750404], [5.587442, 6.817445, 5.014514], [8.727875, 8.384118, 14.745126], [7.136771, 6.231814, 14.19106], [8.748033, 4.141102, 13.409775], [7.137527, 9.098995, 12.705581], [8.718737, 6.941948, 12.044225], [7.139302, 4.83447, 11.317347], [8.725215, 2.71726, 10.592163], [7.139896, 7.667181, 9.941906], [8.721653, 5.549033, 9.198708], [7.139449, 3.439749, 8.48362], [8.726894, 1.292173, 7.835136], [7.149923, 6.247773, 7.099751], [8.720655, 4.175028, 6.283416], [7.139105, 2.008481, 5.791466]]}}, {"cell": "Σ5(210) tilt boundary with one Sn", "site": "in place of one W, 0.0 Å from site 4, 12 neighbours at 2.64–3.34 Å and the next at 3.98", "energy_from_the_grain_eV": -1.815, "k_mesh": [4, 5, 2], "energy_eV": -868989.721739203, "stress_GPa": [[2.8406, -0.0507, -0.4782], [-0.0507, 4.055, 0.8782], [-0.4782, 0.8782, -2.5985]], "total_site_moment_bohr_magnetons": 0.0, "start_made_by": "relaxation in the learned potential PET-OMat", "start_angstrom": {"symbols": ["W", "W", "W", "Sn", "W", "W", "W", "W", "W", "W", "W", "W", "W", "W", "W", "W", "W", "W", "W", "W", "W", "W", "W", "W", "W", "W", "W", "W", "W", "W", "W", "W", "W", "W", "W", "W", "W", "W", "W", "W", "W", "W", "W", "W", "W", "W", "W", "W", "W", "W", "W", "W", "W", "W", "W", "W", "W", "W", "W", "W", "W", "W", "W", "W", "W", "W", "W", "W", "W", "W", "W", "W", "W", "W", "W", "W", "W", "W", "W", "W", "W", "W", "W", "W"], "cell": [[9.5064, 0.0, 0.0], [0.0, 7.085652, 0.0], [0.0, 3.306638, 20.520443]], "positions": [[4.000093, 3.598209, 15.569472], [0.780647, 8.007249, 16.848056], [2.404221, 5.720037, 16.487998], [0.760333, 3.712621, 18.042449], [2.36383, 8.517873, 18.934257], [0.771851, 6.410853, 19.500076], [2.369582, 4.308857, 20.205646], [0.768207, 5.927305, 0.470938], [2.356006, 3.835409, 1.171306], [0.770218, 1.700431, 1.71912], [2.351208, 6.637165, 2.523068], [0.774393, 4.548052, 3.457832], [2.365194, 2.190058, 3.765675], [8.735615, 6.80768, 5.036625], [2.377803, 8.462091, 14.779257], [0.791351, 6.32334, 14.199971], [2.387594, 4.228555, 13.462144], [0.794126, 9.170934, 12.70763], [2.379763, 7.032217, 12.046949], [0.792556, 4.911928, 11.349387], [2.378618, 2.793278, 10.615859], [0.793465, 7.73325, 9.945884], [2.377323, 5.604445, 9.220763], [0.792169, 3.494419, 8.505094], [2.378523, 1.338979, 7.857236], [0.797148, 6.286988, 7.128141], [2.376438, 4.203153, 6.297268], [0.792004, 2.036238, 5.818411], [7.129877, 3.598209, 15.569472], [3.93831, 8.103165, 16.835642], [5.527593, 5.724451, 17.230084], [3.948285, 3.612937, 18.132457], [5.523418, 8.539841, 18.908179], [3.932031, 6.401263, 19.438805], [5.521407, 4.305561, 20.171515], [3.94093, 5.924113, 0.462198], [5.525051, 3.836234, 1.149536], [3.94613, 1.713074, 1.706169], [5.513533, 6.636125, 2.511835], [3.944441, 4.541278, 3.46999], [5.533847, 2.197854, 3.769005], [2.394355, 6.80768, 5.036625], [5.545204, 8.452973, 14.785746], [3.964789, 6.306725, 14.235506], [5.550348, 4.225797, 13.459399], [3.962836, 9.175617, 12.720861], [5.545369, 7.031723, 12.047845], [3.964528, 4.911941, 11.346757], [5.546665, 2.79312, 10.615138], [3.96374, 7.73463, 9.952671], [5.545756, 5.602864, 9.222119], [3.960991, 3.493444, 8.503849], [5.547326, 1.33863, 7.857092], [3.966301, 6.289408, 7.128572], [5.544551, 4.204789, 6.297644], [3.961699, 2.035318, 5.816255], [0.811785, 3.548158, 15.418819], [7.129383, 8.103165, 16.835642], [8.650964, 5.720037, 16.487998], [7.078781, 3.612937, 18.132457], [8.683006, 8.517873, 18.934257], [7.118071, 6.401263, 19.438805], [8.673232, 4.308857, 20.205646], [7.101884, 5.924113, 0.462198], [8.694096, 3.835409, 1.171306], [7.100706, 1.713074, 1.706169], [8.675858, 6.637165, 2.523068], [7.110745, 4.541278, 3.46999], [8.7025, 2.190058, 3.765675], [5.564985, 6.807918, 5.031249], [8.712605, 8.462091, 14.779257], [7.124313, 6.306725, 14.235506], [8.713102, 4.228555, 13.462144], [7.131816, 9.175617, 12.720861], [8.710975, 7.032217, 12.046949], [7.126984, 4.911941, 11.346757], [8.714712, 2.793278, 10.615859], [7.12959, 7.73463, 9.952671], [8.714189, 5.604445, 9.220763], [7.129747, 3.493444, 8.503849], [8.716129, 1.338979, 7.857236], [7.134395, 6.289408, 7.128572], [8.712663, 4.203153, 6.297268], [7.128709, 2.035318, 5.816255]]}, "relaxed_by_dft_angstrom": {"symbols": ["W", "W", "W", "Sn", "W", "W", "W", "W", "W", "W", "W", "W", "W", "W", "W", "W", "W", "W", "W", "W", "W", "W", "W", "W", "W", "W", "W", "W", "W", "W", "W", "W", "W", "W", "W", "W", "W", "W", "W", "W", "W", "W", "W", "W", "W", "W", "W", "W", "W", "W", "W", "W", "W", "W", "W", "W", "W", "W", "W", "W", "W", "W", "W", "W", "W", "W", "W", "W", "W", "W", "W", "W", "W", "W", "W", "W", "W", "W", "W", "W", "W", "W", "W", "W"], "cell": [[9.5064, 0.0, 0.0], [0.0, 7.085652, 0.0], [0.0, 3.306638, 20.520443]], "positions": [[4.029249, 3.594394, 15.564189], [0.772152, 7.908757, 16.864759], [2.435503, 5.682915, 16.386733], [0.73282, 3.693133, 18.040769], [2.331374, 8.497983, 18.939557], [0.731252, 6.389654, 19.548094], [2.326823, 4.293047, 20.216492], [0.717923, 5.917098, 0.471065], [2.309883, 3.808591, 1.180771], [0.722883, 1.665842, 1.744427], [2.262856, 6.612261, 2.526267], [0.745159, 4.517591, 3.451352], [2.352538, 2.182226, 3.775435], [8.833585, 6.81888, 5.020247], [2.379725, 8.510712, 14.781269], [0.80318, 6.354021, 14.196794], [2.39622, 4.244793, 13.449099], [0.81136, 9.179848, 12.695779], [2.398114, 7.047435, 12.048762], [0.816204, 4.931067, 11.342287], [2.402847, 2.808756, 10.611971], [0.819864, 7.748907, 9.94022], [2.403162, 5.62123, 9.21442], [0.818873, 3.511644, 8.501828], [2.410198, 1.355234, 7.857413], [0.845101, 6.304286, 7.128033], [2.399269, 4.218929, 6.29357], [0.816334, 2.054612, 5.821313], [7.139727, 3.596512, 15.540862], [3.921055, 8.100756, 16.854604], [5.505781, 5.710672, 17.245684], [3.912854, 3.588406, 18.152627], [5.486323, 8.5238, 18.923834], [3.89554, 6.384558, 19.452542], [5.474521, 4.287916, 20.184848], [3.892655, 5.903431, 0.479382], [5.482102, 3.817886, 1.162676], [3.901213, 1.68946, 1.722453], [5.42981, 6.61712, 2.528176], [3.91679, 4.510883, 3.481492], [5.519428, 2.196293, 3.77766], [2.498144, 6.811113, 5.027331], [5.55426, 8.490843, 14.795508], [3.970548, 6.345525, 14.240256], [5.564751, 4.248844, 13.450212], [3.981525, 9.187558, 12.720069], [5.565674, 7.047338, 12.050716], [3.98899, 4.931973, 11.345425], [5.570602, 2.809105, 10.615633], [3.990365, 7.750319, 9.951429], [5.571424, 5.617681, 9.216388], [3.988391, 3.511342, 8.499098], [5.580084, 1.354319, 7.859393], [4.014134, 6.307361, 7.133192], [5.565751, 4.219267, 6.291472], [3.988412, 2.04729, 5.818785], [0.814895, 3.528504, 15.402685], [7.123147, 8.081537, 16.854188], [8.638159, 5.69926, 16.406113], [7.008288, 3.5771, 18.127723], [8.652132, 8.494488, 18.931498], [7.079412, 6.37541, 19.444385], [8.625294, 4.290872, 20.197508], [7.05014, 5.902221, 0.469809], [8.652291, 3.808246, 1.174445], [7.056715, 1.685386, 1.716475], [8.593641, 6.613564, 2.519305], [7.081749, 4.51268, 3.470672], [8.680369, 2.189927, 3.773603], [5.666411, 6.810814, 5.028334], [8.729966, 8.509436, 14.786473], [7.141848, 6.347055, 14.236299], [8.735142, 4.246583, 13.44692], [7.147774, 9.18594, 12.717529], [8.735337, 7.04804, 12.048254], [7.14781, 4.931941, 11.345247], [8.7389, 2.809389, 10.612043], [7.155305, 7.749604, 9.950762], [8.739576, 5.622118, 9.214336], [7.156113, 3.512126, 8.499364], [8.74885, 1.356172, 7.85834], [7.18448, 6.308549, 7.13232], [8.73263, 4.222317, 6.295715], [7.153832, 2.050786, 5.819696]]}}, {"cell": "Σ5(210) tilt boundary with one Sn", "site": "in place of one W, 0.3 Å from site 10, with like sites only 2.83 Å apart, 14 neighbours at 2.77–3.44 Å and the next at 4.27", "energy_from_the_grain_eV": -1.493, "k_mesh": [4, 5, 2], "energy_eV": -868989.4337934178, "stress_GPa": [[3.0136, -0.0187, -0.1946], [-0.0187, 3.7354, 0.4657], [-0.1946, 0.4657, -1.6713]], "total_site_moment_bohr_magnetons": 0.0, "start_made_by": "relaxation in the learned potential PET-OMat", "start_angstrom": {"symbols": ["W", "W", "W", "W", "W", "Sn", "W", "W", "W", "W", "W", "W", "W", "W", "W", "W", "W", "W", "W", "W", "W", "W", "W", "W", "W", "W", "W", "W", "W", "W", "W", "W", "W", "W", "W", "W", "W", "W", "W", "W", "W", "W", "W", "W", "W", "W", "W", "W", "W", "W", "W", "W", "W", "W", "W", "W", "W", "W", "W", "W", "W", "W", "W", "W", "W", "W", "W", "W", "W", "W", "W", "W", "W", "W", "W", "W", "W", "W", "W", "W", "W", "W", "W", "W"], "cell": [[9.5064, 0.0, 0.0], [0.0, 7.085652, 0.0], [0.0, 3.306638, 20.520443]], "positions": [[4.00714, 3.558448, 15.567049], [0.780647, 8.116756, 16.826668], [2.401132, 5.626903, 16.48738], [0.760333, 3.613515, 18.13847], [2.372261, 8.611073, 18.913786], [0.771851, 6.342608, 19.159787], [2.383728, 4.311551, 20.19169], [0.768207, 5.962794, 0.479094], [2.355676, 3.886066, 1.168974], [0.770218, 1.757378, 1.681064], [2.355929, 6.669484, 2.528361], [0.774393, 4.572722, 3.47466], [2.361986, 2.208286, 3.759101], [8.745588, 6.81317, 5.042055], [2.374929, 8.433847, 14.779255], [0.791351, 6.282678, 14.217733], [2.386028, 4.200294, 13.47971], [0.794126, 9.155325, 12.728016], [2.37958, 7.008249, 12.054274], [0.792556, 4.889899, 11.366281], [2.377678, 2.773551, 10.622471], [0.793465, 7.717615, 9.957431], [2.376712, 5.589022, 9.228183], [0.792169, 3.480768, 8.512663], [2.378985, 1.328927, 7.859329], [0.797148, 6.281108, 7.140017], [2.376589, 4.198488, 6.303011], [0.792004, 2.03601, 5.815349], [7.12283, 3.558448, 15.567049], [3.927541, 8.081932, 16.845677], [5.527593, 5.75832, 17.212935], [3.929349, 3.661059, 18.110963], [5.523418, 8.585636, 18.896818], [3.936543, 6.45068, 19.469054], [5.521407, 4.347723, 20.160804], [3.943627, 5.972835, 0.449997], [5.525051, 3.868758, 1.151978], [3.941614, 1.74352, 1.701426], [5.513533, 6.666659, 2.507547], [3.944303, 4.567372, 3.458899], [5.533847, 2.219589, 3.759384], [2.384382, 6.81317, 5.042055], [5.545204, 8.413985, 14.792152], [3.966018, 6.273036, 14.241073], [5.550348, 4.194998, 13.460024], [3.964305, 9.14849, 12.725783], [5.545369, 7.005198, 12.053179], [3.95933, 4.888282, 11.357782], [5.546665, 2.772631, 10.621151], [3.963434, 7.715144, 9.95686], [5.545756, 5.587305, 9.22562], [3.960854, 3.47968, 8.510803], [5.547326, 1.328514, 7.857842], [3.966331, 6.280259, 7.131123], [5.544551, 4.200143, 6.303238], [3.959455, 2.032564, 5.812444], [0.811785, 3.551105, 15.568513], [7.140153, 8.081932, 16.845677], [8.654055, 5.626903, 16.48738], [7.097717, 3.661059, 18.110963], [8.674575, 8.611073, 18.913786], [7.113559, 6.45068, 19.469054], [8.659086, 4.311551, 20.19169], [7.099188, 5.972835, 0.449997], [8.694426, 3.886066, 1.168974], [7.105222, 1.74352, 1.701426], [8.671138, 6.669484, 2.528361], [7.110884, 4.567372, 3.458899], [8.705708, 2.208286, 3.759101], [5.564985, 6.817314, 5.033314], [8.715479, 8.433847, 14.779255], [7.123084, 6.273036, 14.241073], [8.714668, 4.200294, 13.47971], [7.130348, 9.14849, 12.725783], [8.711159, 7.008249, 12.054274], [7.132182, 4.888282, 11.357782], [8.715652, 2.773551, 10.622471], [7.129897, 7.715144, 9.95686], [8.7148, 5.589022, 9.228183], [7.129884, 3.47968, 8.510803], [8.715667, 1.328927, 7.859329], [7.134365, 6.280259, 7.131123], [8.712513, 4.198488, 6.303011], [7.130954, 2.032564, 5.812444]]}, "relaxed_by_dft_angstrom": {"symbols": ["W", "W", "W", "W", "W", "Sn", "W", "W", "W", "W", "W", "W", "W", "W", "W", "W", "W", "W", "W", "W", "W", "W", "W", "W", "W", "W", "W", "W", "W", "W", "W", "W", "W", "W", "W", "W", "W", "W", "W", "W", "W", "W", "W", "W", "W", "W", "W", "W", "W", "W", "W", "W", "W", "W", "W", "W", "W", "W", "W", "W", "W", "W", "W", "W", "W", "W", "W", "W", "W", "W", "W", "W", "W", "W", "W", "W", "W", "W", "W", "W", "W", "W", "W", "W"], "cell": [[9.5064, 0.0, 0.0], [0.0, 7.085652, 0.0], [0.0, 3.306638, 20.520443]], "positions": [[3.979683, 3.544544, 15.549518], [0.778834, 8.065954, 16.842808], [2.414352, 5.604231, 16.407817], [0.756332, 3.602792, 18.140886], [2.364236, 8.621328, 18.913103], [0.765003, 6.345313, 19.200815], [2.378916, 4.316183, 20.18394], [0.75745, 5.965472, 0.482331], [2.344376, 3.88774, 1.168888], [0.760829, 1.769633, 1.667943], [2.333069, 6.669939, 2.53706], [0.769105, 4.569127, 3.46567], [2.35212, 2.205291, 3.762291], [8.780994, 6.809509, 5.045024], [2.375391, 8.463228, 14.78166], [0.792403, 6.307024, 14.228642], [2.37961, 4.202949, 13.457563], [0.795636, 9.149948, 12.726172], [2.383757, 7.011787, 12.057092], [0.797387, 4.89731, 11.359366], [2.382856, 2.774893, 10.620709], [0.798902, 7.719136, 9.956774], [2.384122, 5.592085, 9.224029], [0.798825, 3.485124, 8.513709], [2.386814, 1.332534, 7.862226], [0.809023, 6.282338, 7.143551], [2.38164, 4.198106, 6.303979], [0.798616, 2.040508, 5.818125], [7.135134, 3.544347, 15.545989], [3.930424, 8.079089, 16.872929], [5.526723, 5.748929, 17.229623], [3.946235, 3.648674, 18.11414], [5.517814, 8.582047, 18.911665], [3.933529, 6.438162, 19.462511], [5.512965, 4.347717, 20.167797], [3.937027, 5.964618, 0.465095], [5.514805, 3.863889, 1.164903], [3.931799, 1.733719, 1.707745], [5.490546, 6.656775, 2.515495], [3.933725, 4.550964, 3.465641], [5.529865, 2.216236, 3.762048], [2.394925, 6.812104, 5.046461], [5.545658, 8.444455, 14.807073], [3.963986, 6.307367, 14.247239], [5.549942, 4.21112, 13.471941], [3.966329, 9.148684, 12.725561], [5.549267, 7.008329, 12.062807], [3.966371, 4.895888, 11.357075], [5.550901, 2.777448, 10.625557], [3.969748, 7.716975, 9.955926], [5.551088, 5.590706, 9.218178], [3.968929, 3.483691, 8.507233], [5.555196, 1.333021, 7.857573], [3.979794, 6.282651, 7.126432], [5.550271, 4.200363, 6.301089], [3.964579, 2.037683, 5.811107], [0.802221, 3.516558, 15.551835], [7.132737, 8.070484, 16.873674], [8.664255, 5.603443, 16.411325], [7.071226, 3.644289, 18.112032], [8.673364, 8.619605, 18.913017], [7.10067, 6.434802, 19.461275], [8.646133, 4.315247, 20.183838], [7.08456, 5.963545, 0.465382], [8.683632, 3.886825, 1.168603], [7.095283, 1.733141, 1.707935], [8.64614, 6.666081, 2.538388], [7.109135, 4.551964, 3.468181], [8.712315, 2.203531, 3.761306], [5.595165, 6.830218, 5.031138], [8.715347, 8.463158, 14.782287], [7.128236, 6.306411, 14.247235], [8.719375, 4.203386, 13.457219], [7.131706, 9.14809, 12.724615], [8.715359, 7.01192, 12.056782], [7.134204, 4.895974, 11.357437], [8.719299, 2.775106, 10.620491], [7.134259, 7.716837, 9.955828], [8.7189, 5.592296, 9.223599], [7.134654, 3.48413, 8.507728], [8.723564, 1.332939, 7.862312], [7.145452, 6.283026, 7.128142], [8.720221, 4.19873, 6.303669], [7.140262, 2.040071, 5.810959]]}}], "run_times": ["r²SCAN equation of state in the DFT code (1 atoms): 12 s on 16 vCPUs (Intel Xeon).", "vibrations with the learned potential PET-OMat (128 atoms): 84 s on 16 vCPUs (AMD EPYC).", "search for sites, and vibrations, with the learned potential PET-OMat, 4 runs (84 to 128 atoms): 112 to 210 s each on 16 vCPUs (AMD EPYC).", "r²SCAN relaxation, 10 runs (84 to 128 atoms): 60 to 1,118 s each on 16 vCPUs (AMD EPYC, Intel Xeon).", "search for the boundary's structure with the learned potential PET-OMat, 3 runs (84 to 108 atoms): 39 to 58 s each on 16 vCPUs (AMD EPYC, Intel Xeon).", "r²SCAN relaxation, 4 runs (96 atoms): 114 to 380 s each on 60 vCPUs (AMD EPYC)."]}